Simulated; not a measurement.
{"material": "Ag in Au at 600 K", "family": "solutes at the grain boundaries of liners, plugs and other chip metals", "design": {"metal": "Au", "solute": "Ag", "kelvin": 600}, "subject": "A solute's segregation to high-angle grain boundaries of a metal", "method": "The DFT code: r²SCAN with PAW at 420 eV and Gaussian smearing of 0.2 eV, extrapolated to none, with spin where the host is Co, and a starting spin on solutes that may keep one. One solute lies in a crystal of 96 to 128 atoms, or at one of three high-angle boundaries in a periodic bicrystal of 80 to 112. The learned potential PET-OMat (or PET-MAD, for Ti, and for O and F in Co, Mo and W) picks up to four sites at each, and DFT relaxes them. The boundaries' widths, the harmonic vibrations and the thermal expansion come from such a potential. White and Coghlan's isotherm combines the sites. Each energy is corrected, from DFT's stress, for the strain that the cell would release if the grain could swell or the boundary widen. The boundary's stiffness is the potential's.", "check_against_measurements": {"summary": "No usable free energy of one solute was found measured in any of these metals, so the checks are on others. On fourteen pairs in Cu, Ni, Al, Pt and Nb, the change between two solutes was 0.28 eV off, against 0.46 for predicting no change, and on ten in Fe it was 0.55 against 0.35, mostly since P and S were 1.1 and 0.7 eV too strong, with nearly every large change in the right direction. The measured values were about 0.6 of ours, so the error grows with the strength. Four pairs in hcp metals were checked, which is too few for a verdict. Ca and Y in Mg (−0.37 and −0.25 eV) were near the −0.32 and −0.27 that we derived from single boundaries' profiles (Mouhib 2024, whose own value from the peak is about −0.16, and Robson 2016). Co and Cr in Zr were too strong by 1.2 and 0.5 eV, against tracer diffusion's −0.07 and 0 (Corvalán Moya 2007), and the cause is unchecked. In an as-grown Ru film, which needn't be at equilibrium, one impurity that segregates in our calculation wasn't enriched at the boundaries (Wang and co-workers). Nothing checks the deepest site or the added volume, and the clean boundaries' energies, which the reports print, failed a check against hot metals, by threefold in W and Mo.", "properties": {"free energy of segregation to the boundaries": {"bar": "unchecked", "least_change_taken_as_resolved": "0.7 eV"}}, "failed": {"a clean boundary's energy": "an error in a change of 0.60 in the logarithm, against a bar of 0.30 and 0.50 for predicting no change"}}, "limits": "Three ordered boundaries stand for a polycrystal's. The sites fill independently, so solutes neither attract nor repel one another, beyond their own images 5 to 10 Å away. Whether the solute would dissolve or precipitate isn't tested. A site is set aside if the boundary rebuilds around it and stays so without the solute. In the small cell one grain can slide about 1 Å towards a solute. Such sites are kept, and their number is rough. A solute with no preference comes out near −0.05 eV, since the sites that are counted can make several monolayers. The boundaries in Ti, hcp Co and Au include twins or other boundaries of low energy, since some that are more general rebuild in the potential. r²SCAN in the DFT code gives hcp Co a fault of −75 mJ/m², against a measured 27 (Korner 1983), and magnetises Pd, which is held nonmagnetic here. The causes are unchecked. A solute with spin starts from one state in each cell, and no lower one is sought. In test cells of non-magnetic metals, of which only Cu's had a grain boundary, other starts lowered none by more than 0.13 eV, except Co in Au (0.7 eV). At the twist boundaries of Ti and hcp Co, the k-mesh lacks some of the cell's symmetry along its long axis, which the DFT code may warn of. The effect wasn't measured.", "values": [{"property": "volume that one dissolved atom adds", "value": -0.352, "unit": "Å³"}, {"property": "free energy of segregation to the boundaries", "value": -0.072, "unit": "eV"}, {"property": "segregation energy at the deepest site that was calculated", "value": -0.046, "unit": "eV"}], "free_energy_of_segregation_eV_by_kelvin": {"400": -0.047, "500": -0.059, "600": -0.072, "700": -0.085, "800": -0.098, "900": -0.111}, "report": "Au is fcc here, with a = 4.124 Å and a bulk modulus of 153 GPa.\nIn the grain, Ag (in place of one Au, 12 neighbours at 2.91 Å and the next at 4.12) changes the volume by -0.35 Å³, or -2% of one Au atom's. The learned potential PET-OMat relaxed that cell, and r²SCAN's forces on it were too small to ask for a further step.\nThe energy to move one Ag from the grain to each site, without vibrations, so that a negative one attracts it. The learned potential PET-OMat picked and first relaxed these sites, and r²SCAN in the DFT code relaxed them further wherever its forces asked for that. A site's number names a place in that clean boundary, and is the same for every solute in this metal. Its count can take in other sites that are nearly alike.\n  Σ9(221) tilt, clean 0.28 J/m² at 0 K:\n    -0.05 eV, counted as 3.9 sites/nm² (in place of one Au, 0.0 Å from site 10, with like sites only 2.92 Å apart, 12 neighbours at 2.85–2.98 Å and the next at 4.05)\n    +0.01 eV, counted as 11.8 sites/nm² (in place of one Au, 0.0 Å from site 8, with like sites only 2.91 Å apart, 12 neighbours at 2.89–3.02 Å and the next at 3.99)\n    +0.02 eV, counted as 7.8 sites/nm² (in place of one Au, 0.1 Å from site 3, with like sites only 2.92 Å apart, 11 neighbours at 2.78–3.42 Å and the next at 3.96)\n  Σ11(113) tilt, clean 0.12 J/m² at 0 K:\n    -0.00 eV, counted as 28.4 sites/nm² (in place of one Au, 0.0 Å from site 4, with like sites only 2.86 Å apart, 12 neighbours at 2.87–2.98 Å and the next at 4.02)\n    +0.04 eV, counted as 14.2 sites/nm² (in place of one Au, 0.0 Å from site 1, with like sites only 2.75 Å apart, 11 neighbours at 2.75–2.98 Å and the next at 3.98)\n  Σ5(100) twist, clean 0.32 J/m² at 0 K:\n    -0.01 eV, counted as 18.8 sites/nm² (in place of one Au, 0.0 Å from site 3, 12 neighbours at 2.86–3.09 Å and the next at 4.03)\n    +0.01 eV, counted as 4.7 sites/nm² (in place of one Au, 0.0 Å from site 2, 12 neighbours at 2.96–3.07 Å and the next at 4.06)\n    +0.02 eV, counted as 4.7 sites/nm² (in place of one Au, 0.0 Å from site 5, 12 neighbours at 2.87–2.96 Å and the next at 4.07)\n    Sites set aside, since the metal stayed rebuilt in the potential once the solute was gone: 1.\nTo the three boundaries together, at 600 K and a quarter of a monolayer, the free energy of segregation is -0.07 eV. It would be -0.05 without the vibrations and thermal expansion, which are the learned potential's, on the structures that it relaxed.", "cells": [{"cell": "clean grain", "dft_version": "0.2.0", "k_mesh": [6, 6, 6], "energy_eV": -1421658.4147126144, "stress_GPa": [[-0.0061, 0.0, 0.0], [0.0, -0.0061, 0.0], [0.0, 0.0, -0.0061]], "total_site_moment_bohr_magnetons": 0.0, "start_made_by": "the ideal lattice", "start_angstrom": {"symbols": ["Au", "Au", "Au", "Au", "Au", "Au", "Au", "Au", "Au", "Au", "Au", "Au", "Au", "Au", "Au", "Au", "Au", "Au", "Au", "Au", "Au", "Au", "Au", "Au", "Au", "Au", "Au", "Au", "Au", "Au", "Au", "Au", "Au", "Au", "Au", "Au", "Au", "Au", "Au", "Au", "Au", "Au", "Au", "Au", "Au", "Au", "Au", "Au", "Au", "Au", "Au", "Au", "Au", "Au", "Au", "Au", "Au", "Au", "Au", "Au", "Au", "Au", "Au", "Au", "Au", "Au", "Au", "Au", "Au", "Au", "Au", "Au", "Au", "Au", "Au", "Au", "Au", "Au", "Au", "Au", "Au", "Au", "Au", "Au", "Au", "Au", "Au", "Au", "Au", "Au", "Au", "Au", "Au", "Au", "Au", "Au", "Au", "Au", "Au", "Au", "Au", "Au", "Au", "Au", "Au", "Au", "Au", "Au"], "cell": [[12.3729, 0.0, 0.0], [0.0, 12.3729, 0.0], [0.0, 0.0, 12.3729]], "positions": [[0.0, 0.0, 0.0], [0.0, 2.06215, 2.06215], [2.06215, 0.0, 2.06215], [2.06215, 2.06215, 0.0], [0.0, 0.0, 4.1243], [0.0, 2.06215, 6.18645], [2.06215, 0.0, 6.18645], [2.06215, 2.06215, 4.1243], [0.0, 0.0, 8.2486], [0.0, 2.06215, 10.31075], [2.06215, 0.0, 10.31075], [2.06215, 2.06215, 8.2486], [0.0, 4.1243, 0.0], [0.0, 6.18645, 2.06215], [2.06215, 4.1243, 2.06215], [2.06215, 6.18645, 0.0], [0.0, 4.1243, 4.1243], [0.0, 6.18645, 6.18645], [2.06215, 4.1243, 6.18645], [2.06215, 6.18645, 4.1243], [0.0, 4.1243, 8.2486], [0.0, 6.18645, 10.31075], [2.06215, 4.1243, 10.31075], [2.06215, 6.18645, 8.2486], [0.0, 8.2486, 0.0], [0.0, 10.31075, 2.06215], [2.06215, 8.2486, 2.06215], [2.06215, 10.31075, 0.0], [0.0, 8.2486, 4.1243], [0.0, 10.31075, 6.18645], [2.06215, 8.2486, 6.18645], [2.06215, 10.31075, 4.1243], [0.0, 8.2486, 8.2486], [0.0, 10.31075, 10.31075], [2.06215, 8.2486, 10.31075], [2.06215, 10.31075, 8.2486], [4.1243, 0.0, 0.0], [4.1243, 2.06215, 2.06215], [6.18645, 0.0, 2.06215], [6.18645, 2.06215, 0.0], [4.1243, 0.0, 4.1243], [4.1243, 2.06215, 6.18645], [6.18645, 0.0, 6.18645], [6.18645, 2.06215, 4.1243], [4.1243, 0.0, 8.2486], [4.1243, 2.06215, 10.31075], [6.18645, 0.0, 10.31075], [6.18645, 2.06215, 8.2486], [4.1243, 4.1243, 0.0], [4.1243, 6.18645, 2.06215], [6.18645, 4.1243, 2.06215], [6.18645, 6.18645, 0.0], [4.1243, 4.1243, 4.1243], [4.1243, 6.18645, 6.18645], [6.18645, 4.1243, 6.18645], [6.18645, 6.18645, 4.1243], [4.1243, 4.1243, 8.2486], [4.1243, 6.18645, 10.31075], [6.18645, 4.1243, 10.31075], [6.18645, 6.18645, 8.2486], [4.1243, 8.2486, 0.0], [4.1243, 10.31075, 2.06215], [6.18645, 8.2486, 2.06215], [6.18645, 10.31075, 0.0], [4.1243, 8.2486, 4.1243], [4.1243, 10.31075, 6.18645], [6.18645, 8.2486, 6.18645], [6.18645, 10.31075, 4.1243], [4.1243, 8.2486, 8.2486], [4.1243, 10.31075, 10.31075], [6.18645, 8.2486, 10.31075], [6.18645, 10.31075, 8.2486], [8.2486, 0.0, 0.0], [8.2486, 2.06215, 2.06215], [10.31075, 0.0, 2.06215], [10.31075, 2.06215, 0.0], [8.2486, 0.0, 4.1243], [8.2486, 2.06215, 6.18645], [10.31075, 0.0, 6.18645], [10.31075, 2.06215, 4.1243], [8.2486, 0.0, 8.2486], [8.2486, 2.06215, 10.31075], [10.31075, 0.0, 10.31075], [10.31075, 2.06215, 8.2486], [8.2486, 4.1243, 0.0], [8.2486, 6.18645, 2.06215], [10.31075, 4.1243, 2.06215], [10.31075, 6.18645, 0.0], [8.2486, 4.1243, 4.1243], [8.2486, 6.18645, 6.18645], [10.31075, 4.1243, 6.18645], [10.31075, 6.18645, 4.1243], [8.2486, 4.1243, 8.2486], [8.2486, 6.18645, 10.31075], [10.31075, 4.1243, 10.31075], [10.31075, 6.18645, 8.2486], [8.2486, 8.2486, 0.0], [8.2486, 10.31075, 2.06215], [10.31075, 8.2486, 2.06215], [10.31075, 10.31075, 0.0], [8.2486, 8.2486, 4.1243], [8.2486, 10.31075, 6.18645], [10.31075, 8.2486, 6.18645], [10.31075, 10.31075, 4.1243], [8.2486, 8.2486, 8.2486], [8.2486, 10.31075, 10.31075], [10.31075, 8.2486, 10.31075], [10.31075, 10.31075, 8.2486]]}, "relaxed_by_dft_angstrom": {"symbols": ["Au", "Au", "Au", "Au", "Au", "Au", "Au", "Au", "Au", "Au", "Au", "Au", "Au", "Au", "Au", "Au", "Au", "Au", "Au", "Au", "Au", "Au", "Au", "Au", "Au", "Au", "Au", "Au", "Au", "Au", "Au", "Au", "Au", "Au", "Au", "Au", "Au", "Au", "Au", "Au", "Au", "Au", "Au", "Au", "Au", "Au", "Au", "Au", "Au", "Au", "Au", "Au", "Au", "Au", "Au", "Au", "Au", "Au", "Au", "Au", "Au", "Au", "Au", "Au", "Au", "Au", "Au", "Au", "Au", "Au", "Au", "Au", "Au", "Au", "Au", "Au", "Au", "Au", "Au", "Au", "Au", "Au", "Au", "Au", "Au", "Au", "Au", "Au", "Au", "Au", "Au", "Au", "Au", "Au", "Au", "Au", "Au", "Au", "Au", "Au", "Au", "Au", "Au", "Au", "Au", "Au", "Au", "Au"], "cell": [[12.3729, 0.0, 0.0], [0.0, 12.3729, 0.0], [0.0, 0.0, 12.3729]], "positions": [[0.0, 0.0, 0.0], [0.0, 2.06215, 2.06215], [2.06215, 0.0, 2.06215], [2.06215, 2.06215, 0.0], [0.0, 0.0, 4.1243], [0.0, 2.06215, 6.18645], [2.06215, 0.0, 6.18645], [2.06215, 2.06215, 4.1243], [0.0, 0.0, 8.2486], [0.0, 2.06215, 10.31075], [2.06215, 0.0, 10.31075], [2.06215, 2.06215, 8.2486], [0.0, 4.1243, 0.0], [0.0, 6.18645, 2.06215], [2.06215, 4.1243, 2.06215], [2.06215, 6.18645, 0.0], [0.0, 4.1243, 4.1243], [0.0, 6.18645, 6.18645], [2.06215, 4.1243, 6.18645], [2.06215, 6.18645, 4.1243], [0.0, 4.1243, 8.2486], [0.0, 6.18645, 10.31075], [2.06215, 4.1243, 10.31075], [2.06215, 6.18645, 8.2486], [0.0, 8.2486, 0.0], [0.0, 10.31075, 2.06215], [2.06215, 8.2486, 2.06215], [2.06215, 10.31075, 0.0], [0.0, 8.2486, 4.1243], [0.0, 10.31075, 6.18645], [2.06215, 8.2486, 6.18645], [2.06215, 10.31075, 4.1243], [0.0, 8.2486, 8.2486], [0.0, 10.31075, 10.31075], [2.06215, 8.2486, 10.31075], [2.06215, 10.31075, 8.2486], [4.1243, 0.0, 0.0], [4.1243, 2.06215, 2.06215], [6.18645, 0.0, 2.06215], [6.18645, 2.06215, 0.0], [4.1243, 0.0, 4.1243], [4.1243, 2.06215, 6.18645], [6.18645, 0.0, 6.18645], [6.18645, 2.06215, 4.1243], [4.1243, 0.0, 8.2486], [4.1243, 2.06215, 10.31075], [6.18645, 0.0, 10.31075], [6.18645, 2.06215, 8.2486], [4.1243, 4.1243, 0.0], [4.1243, 6.18645, 2.06215], [6.18645, 4.1243, 2.06215], [6.18645, 6.18645, 0.0], [4.1243, 4.1243, 4.1243], [4.1243, 6.18645, 6.18645], [6.18645, 4.1243, 6.18645], [6.18645, 6.18645, 4.1243], [4.1243, 4.1243, 8.2486], [4.1243, 6.18645, 10.31075], [6.18645, 4.1243, 10.31075], [6.18645, 6.18645, 8.2486], [4.1243, 8.2486, 0.0], [4.1243, 10.31075, 2.06215], [6.18645, 8.2486, 2.06215], [6.18645, 10.31075, 0.0], [4.1243, 8.2486, 4.1243], [4.1243, 10.31075, 6.18645], [6.18645, 8.2486, 6.18645], [6.18645, 10.31075, 4.1243], [4.1243, 8.2486, 8.2486], [4.1243, 10.31075, 10.31075], [6.18645, 8.2486, 10.31075], [6.18645, 10.31075, 8.2486], [8.2486, 0.0, 0.0], [8.2486, 2.06215, 2.06215], [10.31075, 0.0, 2.06215], [10.31075, 2.06215, 0.0], [8.2486, 0.0, 4.1243], [8.2486, 2.06215, 6.18645], [10.31075, 0.0, 6.18645], [10.31075, 2.06215, 4.1243], [8.2486, 0.0, 8.2486], [8.2486, 2.06215, 10.31075], [10.31075, 0.0, 10.31075], [10.31075, 2.06215, 8.2486], [8.2486, 4.1243, 0.0], [8.2486, 6.18645, 2.06215], [10.31075, 4.1243, 2.06215], [10.31075, 6.18645, 0.0], [8.2486, 4.1243, 4.1243], [8.2486, 6.18645, 6.18645], [10.31075, 4.1243, 6.18645], [10.31075, 6.18645, 4.1243], [8.2486, 4.1243, 8.2486], [8.2486, 6.18645, 10.31075], [10.31075, 4.1243, 10.31075], [10.31075, 6.18645, 8.2486], [8.2486, 8.2486, 0.0], [8.2486, 10.31075, 2.06215], [10.31075, 8.2486, 2.06215], [10.31075, 10.31075, 0.0], [8.2486, 8.2486, 4.1243], [8.2486, 10.31075, 6.18645], [10.31075, 8.2486, 6.18645], [10.31075, 10.31075, 4.1243], [8.2486, 8.2486, 8.2486], [8.2486, 10.31075, 10.31075], [10.31075, 8.2486, 10.31075], [10.31075, 10.31075, 8.2486]]}}, {"cell": "grain with one Ag", "site": "in place of one Au, 12 neighbours at 2.91 Å and the next at 4.12", "energy_from_the_grain_eV": 0.0, "dft_version": "0.2.0", "k_mesh": [6, 6, 6], "energy_eV": -1416099.0781859404, "stress_GPa": [[0.0223, 0.0, -0.0], [0.0, 0.0223, -0.0], [-0.0, -0.0, 0.0223]], "total_site_moment_bohr_magnetons": 0.0, "start_made_by": "relaxation in the learned potential PET-OMat", "start_angstrom": {"symbols": ["Ag", "Au", "Au", "Au", "Au", "Au", "Au", "Au", "Au", "Au", "Au", "Au", "Au", "Au", "Au", "Au", "Au", "Au", "Au", "Au", "Au", "Au", "Au", "Au", "Au", "Au", "Au", "Au", "Au", "Au", "Au", "Au", "Au", "Au", "Au", "Au", "Au", "Au", "Au", "Au", "Au", "Au", "Au", "Au", "Au", "Au", "Au", "Au", "Au", "Au", "Au", "Au", "Au", "Au", "Au", "Au", "Au", "Au", "Au", "Au", "Au", "Au", "Au", "Au", "Au", "Au", "Au", "Au", "Au", "Au", "Au", "Au", "Au", "Au", "Au", "Au", "Au", "Au", "Au", "Au", "Au", "Au", "Au", "Au", "Au", "Au", "Au", "Au", "Au", "Au", "Au", "Au", "Au", "Au", "Au", "Au", "Au", "Au", "Au", "Au", "Au", "Au", "Au", "Au", "Au", "Au", "Au", "Au"], "cell": [[12.3729, 0.0, 0.0], [0.0, 12.3729, 0.0], [0.0, 0.0, 12.3729]], "positions": [[0.001142, 0.002503, 0.005775], [0.001142, 2.061805, 2.065077], [2.060444, 0.002503, 2.065077], [2.060444, 2.061805, 0.005775], [0.001142, 0.002503, 4.122728], [0.001142, 2.062166, 6.192225], [2.060805, 0.002503, 6.192225], [2.063296, 2.064657, 4.129431], [0.001142, 0.002503, 8.261722], [0.001142, 2.061805, 10.319373], [2.060444, 0.002503, 10.319373], [2.063296, 2.064657, 8.255019], [0.001142, 4.119456, 0.005775], [0.001142, 6.188953, 2.065438], [2.063296, 4.126159, 2.067929], [2.060805, 6.188953, 0.005775], [0.001142, 4.12932, 4.132592], [0.001142, 6.188953, 6.192225], [2.063286, 4.126318, 6.192225], [2.063286, 6.188953, 4.12959], [0.001142, 4.12932, 8.251858], [0.001142, 6.188953, 10.319012], [2.063296, 4.126159, 10.316521], [2.063286, 6.188953, 8.25486], [0.001142, 8.25845, 0.005775], [0.001142, 10.316101, 2.065077], [2.063296, 8.251748, 2.067929], [2.060444, 10.316101, 0.005775], [0.001142, 8.248586, 4.132592], [0.001142, 10.31574, 6.192225], [2.063286, 8.251588, 6.192225], [2.063296, 10.313249, 4.129431], [0.001142, 8.248586, 8.251858], [0.001142, 10.316101, 10.319373], [2.063296, 8.251748, 10.316521], [2.063296, 10.313249, 8.255019], [4.118094, 0.002503, 0.005775], [4.124797, 2.064657, 2.067929], [6.187592, 0.002503, 2.065438], [6.187592, 2.062166, 0.005775], [4.127959, 0.002503, 4.132592], [4.124956, 2.064648, 6.192225], [6.187592, 0.002503, 6.192225], [6.187592, 2.064648, 4.12959], [4.127959, 0.002503, 8.251858], [4.124797, 2.064657, 10.316521], [6.187592, 0.002503, 10.319012], [6.187592, 2.064648, 8.25486], [4.127959, 4.12932, 0.005775], [4.124956, 6.188953, 2.06792], [6.187592, 4.126318, 2.06792], [6.187592, 6.188953, 0.005775], [4.125321, 4.126682, 4.129954], [4.125192, 6.188953, 6.192225], [6.187592, 4.126553, 6.192225], [6.187592, 6.188953, 4.129825], [4.125321, 4.126682, 8.254496], [4.124956, 6.188953, 10.31653], [6.187592, 4.126318, 10.31653], [6.187592, 6.188953, 8.254625], [4.127959, 8.248586, 0.005775], [4.124797, 10.313249, 2.067929], [6.187592, 8.251588, 2.06792], [6.187592, 10.31574, 0.005775], [4.125321, 8.251224, 4.129954], [4.124956, 10.313258, 6.192225], [6.187592, 8.251353, 6.192225], [6.187592, 10.313258, 4.12959], [4.125321, 8.251224, 8.254496], [4.124797, 10.313249, 10.316521], [6.187592, 8.251588, 10.31653], [6.187592, 10.313258, 8.25486], [8.257089, 0.002503, 0.005775], [8.250386, 2.064657, 2.067929], [10.314739, 0.002503, 2.065077], [10.314739, 2.061805, 0.005775], [8.247224, 0.002503, 4.132592], [8.250227, 2.064648, 6.192225], [10.314378, 0.002503, 6.192225], [10.311888, 2.064657, 4.129431], [8.247224, 0.002503, 8.251858], [8.250386, 2.064657, 10.316521], [10.314739, 0.002503, 10.319373], [10.311888, 2.064657, 8.255019], [8.247224, 4.12932, 0.005775], [8.250227, 6.188953, 2.06792], [10.311888, 4.126159, 2.067929], [10.314378, 6.188953, 0.005775], [8.249862, 4.126682, 4.129954], [8.249991, 6.188953, 6.192225], [10.311897, 4.126318, 6.192225], [10.311897, 6.188953, 4.12959], [8.249862, 4.126682, 8.254496], [8.250227, 6.188953, 10.31653], [10.311888, 4.126159, 10.316521], [10.311897, 6.188953, 8.25486], [8.247224, 8.248586, 0.005775], [8.250386, 10.313249, 2.067929], [10.311888, 8.251748, 2.067929], [10.314739, 10.316101, 0.005775], [8.249862, 8.251224, 4.129954], [8.250227, 10.313258, 6.192225], [10.311897, 8.251588, 6.192225], [10.311888, 10.313249, 4.129431], [8.249862, 8.251224, 8.254496], [8.250386, 10.313249, 10.316521], [10.311888, 8.251748, 10.316521], [10.311888, 10.313249, 8.255019]]}, "relaxed_by_dft_angstrom": {"symbols": ["Ag", "Au", "Au", "Au", "Au", "Au", "Au", "Au", "Au", "Au", "Au", "Au", "Au", "Au", "Au", "Au", "Au", "Au", "Au", "Au", "Au", "Au", "Au", "Au", "Au", "Au", "Au", "Au", "Au", "Au", "Au", "Au", "Au", "Au", "Au", "Au", "Au", "Au", "Au", "Au", "Au", "Au", "Au", "Au", "Au", "Au", "Au", "Au", "Au", "Au", "Au", "Au", "Au", "Au", "Au", "Au", "Au", "Au", "Au", "Au", "Au", "Au", "Au", "Au", "Au", "Au", "Au", "Au", "Au", "Au", "Au", "Au", "Au", "Au", "Au", "Au", "Au", "Au", "Au", "Au", "Au", "Au", "Au", "Au", "Au", "Au", "Au", "Au", "Au", "Au", "Au", "Au", "Au", "Au", "Au", "Au", "Au", "Au", "Au", "Au", "Au", "Au", "Au", "Au", "Au", "Au", "Au", "Au"], "cell": [[12.3729, 0.0, 0.0], [0.0, 12.3729, 0.0], [0.0, 0.0, 12.3729]], "positions": [[0.001142, 0.002503, 0.005775], [0.001142, 2.061805, 2.065077], [2.060444, 0.002503, 2.065077], [2.060444, 2.061805, 0.005775], [0.001142, 0.002503, 4.122728], [0.001142, 2.062166, 6.192225], [2.060805, 0.002503, 6.192225], [2.063296, 2.064657, 4.129431], [0.001142, 0.002503, 8.261722], [0.001142, 2.061805, 10.319373], [2.060444, 0.002503, 10.319373], [2.063296, 2.064657, 8.255019], [0.001142, 4.119456, 0.005775], [0.001142, 6.188953, 2.065438], [2.063296, 4.126159, 2.067929], [2.060805, 6.188953, 0.005775], [0.001142, 4.12932, 4.132592], [0.001142, 6.188953, 6.192225], [2.063287, 4.126318, 6.192225], [2.063287, 6.188953, 4.12959], [0.001142, 4.12932, 8.251858], [0.001142, 6.188953, 10.319012], [2.063296, 4.126159, 10.316521], [2.063287, 6.188953, 8.25486], [0.001142, 8.25845, 0.005775], [0.001142, 10.316101, 2.065077], [2.063296, 8.251747, 2.067929], [2.060444, 10.316101, 0.005775], [0.001142, 8.248586, 4.132592], [0.001142, 10.31574, 6.192225], [2.063287, 8.251588, 6.192225], [2.063296, 10.313249, 4.129431], [0.001142, 8.248586, 8.251858], [0.001142, 10.316101, 10.319373], [2.063296, 8.251747, 10.316521], [2.063296, 10.313249, 8.255019], [4.118095, 0.002503, 0.005775], [4.124797, 2.064657, 2.067929], [6.187592, 0.002503, 2.065438], [6.187592, 2.062166, 0.005775], [4.127959, 0.002503, 4.132592], [4.124957, 2.064648, 6.192225], [6.187592, 0.002503, 6.192225], [6.187592, 2.064648, 4.12959], [4.127959, 0.002503, 8.251858], [4.124797, 2.064657, 10.316521], [6.187592, 0.002503, 10.319012], [6.187592, 2.064648, 8.25486], [4.127959, 4.12932, 0.005775], [4.124957, 6.188953, 2.06792], [6.187592, 4.126318, 2.06792], [6.187592, 6.188953, 0.005775], [4.125321, 4.126682, 4.129954], [4.125192, 6.188953, 6.192225], [6.187592, 4.126553, 6.192225], [6.187592, 6.188953, 4.129825], [4.125321, 4.126682, 8.254496], [4.124957, 6.188953, 10.31653], [6.187592, 4.126318, 10.31653], [6.187592, 6.188953, 8.254625], [4.127959, 8.248586, 0.005775], [4.124797, 10.313249, 2.067929], [6.187592, 8.251588, 2.06792], [6.187592, 10.31574, 0.005775], [4.125321, 8.251224, 4.129954], [4.124957, 10.313258, 6.192225], [6.187592, 8.251353, 6.192225], [6.187592, 10.313258, 4.12959], [4.125321, 8.251224, 8.254496], [4.124797, 10.313249, 10.316521], [6.187592, 8.251588, 10.31653], [6.187592, 10.313258, 8.25486], [8.257089, 0.002503, 0.005775], [8.250386, 2.064657, 2.067929], [10.31474, 0.002503, 2.065077], [10.31474, 2.061805, 0.005775], [8.247225, 0.002503, 4.132592], [8.250227, 2.064648, 6.192225], [10.314379, 0.002503, 6.192225], [10.311888, 2.064657, 4.129431], [8.247225, 0.002503, 8.251858], [8.250386, 2.064657, 10.316521], [10.31474, 0.002503, 10.319373], [10.311888, 2.064657, 8.255019], [8.247225, 4.12932, 0.005775], [8.250227, 6.188953, 2.06792], [10.311888, 4.126159, 2.067929], [10.314379, 6.188953, 0.005775], [8.249863, 4.126682, 4.129954], [8.249992, 6.188953, 6.192225], [10.311897, 4.126318, 6.192225], [10.311897, 6.188953, 4.12959], [8.249863, 4.126682, 8.254496], [8.250227, 6.188953, 10.31653], [10.311888, 4.126159, 10.316521], [10.311897, 6.188953, 8.25486], [8.247225, 8.248586, 0.005775], [8.250386, 10.313249, 2.067929], [10.311888, 8.251747, 2.067929], [10.31474, 10.316101, 0.005775], [8.249863, 8.251224, 4.129954], [8.250227, 10.313258, 6.192225], [10.311897, 8.251588, 6.192225], [10.311888, 10.313249, 4.129431], [8.249863, 8.251224, 8.254496], [8.250386, 10.313249, 10.316521], [10.311888, 8.251747, 10.316521], [10.311888, 10.313249, 8.255019]]}}, {"cell": "clean Σ9(221) tilt boundary", "k_mesh": [4, 4, 2], "energy_eV": -1263693.6479817806, "stress_GPa": [[1.8215, -0.0, -0.0], [-0.0, 0.8446, -0.0224], [-0.0, -0.0224, 0.1522]], "total_site_moment_bohr_magnetons": 0.0, "start_made_by": "relaxation in the learned potential PET-OMat", "start_angstrom": {"symbols": ["Au", "Au", "Au", "Au", "Au", "Au", "Au", "Au", "Au", "Au", "Au", "Au", "Au", "Au", "Au", "Au", "Au", "Au", "Au", "Au", "Au", "Au", "Au", "Au", "Au", "Au", "Au", "Au", "Au", "Au", "Au", "Au", "Au", "Au", "Au", "Au", "Au", "Au", "Au", "Au", "Au", "Au", "Au", "Au", "Au", "Au", "Au", "Au", "Au", "Au", "Au", "Au", "Au", "Au", "Au", "Au", "Au", "Au", "Au", "Au", "Au", "Au", "Au", "Au", "Au", "Au", "Au", "Au", "Au", "Au", "Au", "Au", "Au", "Au", "Au", "Au", "Au", "Au", "Au", "Au", "Au", "Au", "Au", "Au", "Au", "Au", "Au", "Au", "Au", "Au", "Au", "Au", "Au", "Au", "Au", "Au"], "cell": [[8.748961, -0.0, -0.0], [-0.0, 8.748961, -0.0], [-0.0, 0.874896, 22.723757]], "positions": [[0.733412, 8.960013, 17.651786], [2.191572, 2.654693, 18.190773], [0.733412, 5.008933, 18.8799], [2.191572, 7.443583, 19.701152], [0.733412, 1.157521, 20.371398], [2.191572, 3.588873, 20.951993], [0.733412, 5.997183, 21.730097], [2.191572, 8.419217, 22.417087], [0.733412, 1.274692, 0.333305], [2.191572, 3.696726, 1.020296], [0.733412, 6.105035, 1.798399], [2.191572, 8.536388, 2.378995], [0.733412, 2.250326, 3.049241], [2.191572, 4.684976, 3.870492], [0.733412, 7.039216, 4.559619], [2.191572, 0.733896, 5.098607], [2.191572, 6.579051, 16.989356], [0.733412, 2.227644, 15.759791], [2.191572, 4.598527, 15.063931], [0.733412, 7.06246, 14.569688], [2.191572, 0.665099, 13.858661], [0.733412, 3.07793, 13.030464], [2.191572, 5.591557, 12.386317], [0.733412, 8.031318, 11.790418], [2.191572, 1.662591, 10.959975], [0.733412, 4.102352, 10.364076], [2.191572, 6.615979, 9.719929], [0.733412, 9.02881, 8.891731], [2.191572, 2.631449, 8.180705], [0.733412, 5.095382, 7.686462], [2.191572, 7.466265, 6.990602], [0.733412, 3.114858, 5.761037], [3.649732, 8.960013, 17.651786], [5.107893, 2.654693, 18.190773], [3.649732, 5.008933, 18.8799], [5.107893, 7.443583, 19.701152], [3.649732, 1.157521, 20.371398], [5.107893, 3.588873, 20.951993], [3.649732, 5.997183, 21.730097], [5.107893, 8.419217, 22.417087], [3.649732, 1.274692, 0.333305], [5.107893, 3.696726, 1.020296], [3.649732, 6.105035, 1.798399], [5.107893, 8.536388, 2.378995], [3.649732, 2.250326, 3.049241], [5.107893, 4.684976, 3.870492], [3.649732, 7.039216, 4.559619], [5.107893, 0.733896, 5.098607], [5.107893, 6.579051, 16.989356], [3.649732, 2.227644, 15.759791], [5.107893, 4.598527, 15.063931], [3.649732, 7.06246, 14.569688], [5.107893, 0.665099, 13.858661], [3.649732, 3.07793, 13.030464], [5.107893, 5.591557, 12.386317], [3.649732, 8.031318, 11.790418], [5.107893, 1.662591, 10.959975], [3.649732, 4.102352, 10.364076], [5.107893, 6.615979, 9.719929], [3.649732, 9.02881, 8.891731], [5.107893, 2.631449, 8.180705], [3.649732, 5.095382, 7.686462], [5.107893, 7.466265, 6.990602], [3.649732, 3.114858, 5.761037], [6.566053, 8.960013, 17.651786], [8.024213, 2.654693, 18.190773], [6.566053, 5.008933, 18.8799], [8.024213, 7.443583, 19.701152], [6.566053, 1.157521, 20.371398], [8.024213, 3.588873, 20.951993], [6.566053, 5.997183, 21.730097], [8.024213, 8.419217, 22.417087], [6.566053, 1.274692, 0.333305], [8.024213, 3.696726, 1.020296], [6.566053, 6.105035, 1.798399], [8.024213, 8.536388, 2.378995], [6.566053, 2.250326, 3.049241], [8.024213, 4.684976, 3.870492], [6.566053, 7.039216, 4.559619], [8.024213, 0.733896, 5.098607], [8.024213, 6.579051, 16.989356], [6.566053, 2.227644, 15.759791], [8.024213, 4.598527, 15.063931], [6.566053, 7.06246, 14.569688], [8.024213, 0.665099, 13.858661], [6.566053, 3.07793, 13.030464], [8.024213, 5.591557, 12.386317], [6.566053, 8.031318, 11.790418], [8.024213, 1.662591, 10.959975], [6.566053, 4.102352, 10.364076], [8.024213, 6.615979, 9.719929], [6.566053, 9.02881, 8.891731], [8.024213, 2.631449, 8.180705], [6.566053, 5.095382, 7.686462], [8.024213, 7.466265, 6.990602], [6.566053, 3.114858, 5.761037]]}, "relaxed_by_dft_angstrom": {"symbols": ["Au", "Au", "Au", "Au", "Au", "Au", "Au", "Au", "Au", "Au", "Au", "Au", "Au", "Au", "Au", "Au", "Au", "Au", "Au", "Au", "Au", "Au", "Au", "Au", "Au", "Au", "Au", "Au", "Au", "Au", "Au", "Au", "Au", "Au", "Au", "Au", "Au", "Au", "Au", "Au", "Au", "Au", "Au", "Au", "Au", "Au", "Au", "Au", "Au", "Au", "Au", "Au", "Au", "Au", "Au", "Au", "Au", "Au", "Au", "Au", "Au", "Au", "Au", "Au", "Au", "Au", "Au", "Au", "Au", "Au", "Au", "Au", "Au", "Au", "Au", "Au", "Au", "Au", "Au", "Au", "Au", "Au", "Au", "Au", "Au", "Au", "Au", "Au", "Au", "Au", "Au", "Au", "Au", "Au", "Au", "Au"], "cell": [[8.748961, 0.0, 0.0], [0.0, 8.748961, 0.0], [0.0, 0.874896, 22.723757]], "positions": [[0.733412, 8.955521, 17.629233], [2.191572, 2.656861, 18.177018], [0.733412, 5.007063, 18.882518], [2.191572, 7.455437, 19.694462], [0.733412, 1.166417, 20.348328], [2.191572, 3.591299, 20.96301], [0.733412, 6.002419, 21.722182], [2.191572, 8.431066, 22.413244], [0.733412, 1.262843, 0.337149], [2.191572, 3.69149, 1.02821], [0.733412, 6.10261, 1.787383], [2.191572, 8.527492, 2.402065], [0.733412, 2.238472, 3.055931], [2.191572, 4.686846, 3.867875], [0.733412, 7.037048, 4.573375], [2.191572, 0.738388, 5.12116], [2.191572, 6.568374, 16.993431], [0.733412, 2.22723, 15.748321], [2.191572, 4.59751, 15.075037], [0.733412, 7.068918, 14.577137], [2.191572, 0.666951, 13.856788], [0.733412, 3.088457, 13.025806], [2.191572, 5.590352, 12.39871], [0.733412, 8.030089, 11.785881], [2.191572, 1.66382, 10.964511], [0.733412, 4.103557, 10.351683], [2.191572, 6.605452, 9.724587], [0.733412, 9.026958, 8.893605], [2.191572, 2.624991, 8.173255], [0.733412, 5.096399, 7.675355], [2.191572, 7.466679, 7.002071], [0.733412, 3.125535, 5.756962], [3.649732, 8.955521, 17.629233], [5.107893, 2.656861, 18.177018], [3.649732, 5.007063, 18.882518], [5.107893, 7.455437, 19.694462], [3.649732, 1.166417, 20.348328], [5.107893, 3.591299, 20.96301], [3.649732, 6.002419, 21.722182], [5.107893, 8.431066, 22.413244], [3.649732, 1.262843, 0.337149], [5.107893, 3.69149, 1.02821], [3.649732, 6.10261, 1.787383], [5.107893, 8.527492, 2.402065], [3.649732, 2.238472, 3.055931], [5.107893, 4.686846, 3.867875], [3.649732, 7.037048, 4.573375], [5.107893, 0.738388, 5.12116], [5.107893, 6.568374, 16.993431], [3.649732, 2.22723, 15.748321], [5.107893, 4.59751, 15.075037], [3.649732, 7.068918, 14.577137], [5.107893, 0.666951, 13.856788], [3.649732, 3.088457, 13.025806], [5.107893, 5.590352, 12.39871], [3.649732, 8.030089, 11.785881], [5.107893, 1.66382, 10.964511], [3.649732, 4.103557, 10.351683], [5.107893, 6.605452, 9.724587], [3.649732, 9.026958, 8.893605], [5.107893, 2.624991, 8.173255], [3.649732, 5.096399, 7.675355], [5.107893, 7.466679, 7.002071], [3.649732, 3.125535, 5.756962], [6.566053, 8.955521, 17.629233], [8.024213, 2.656861, 18.177018], [6.566053, 5.007063, 18.882518], [8.024213, 7.455437, 19.694462], [6.566053, 1.166417, 20.348328], [8.024213, 3.591299, 20.96301], [6.566053, 6.002419, 21.722182], [8.024213, 8.431066, 22.413244], [6.566053, 1.262843, 0.337149], [8.024213, 3.69149, 1.02821], [6.566053, 6.10261, 1.787383], [8.024213, 8.527492, 2.402065], [6.566053, 2.238472, 3.055931], [8.024213, 4.686846, 3.867875], [6.566053, 7.037048, 4.573375], [8.024213, 0.738388, 5.12116], [8.024213, 6.568374, 16.993431], [6.566053, 2.22723, 15.748321], [8.024213, 4.59751, 15.075037], [6.566053, 7.068918, 14.577137], [8.024213, 0.666951, 13.856788], [6.566053, 3.088457, 13.025806], [8.024213, 5.590352, 12.39871], [6.566053, 8.030089, 11.785881], [8.024213, 1.66382, 10.964511], [6.566053, 4.103557, 10.351683], [8.024213, 6.605452, 9.724587], [6.566053, 9.026958, 8.893605], [8.024213, 2.624991, 8.173255], [6.566053, 5.096399, 7.675355], [8.024213, 7.466679, 7.002071], [6.566053, 3.125535, 5.756962]]}}, {"cell": "Σ9(221) tilt boundary with one Ag", "site": "in place of one Au, 0.0 Å from site 10, with like sites only 2.92 Å apart, 12 neighbours at 2.85–2.98 Å and the next at 4.05", "energy_from_the_grain_eV": -0.046, "k_mesh": [4, 4, 2], "energy_eV": -1258134.357600006, "stress_GPa": [[1.8374, -0.0, -0.0], [-0.0, 0.8792, -0.0034], [-0.0, -0.0034, 0.1712]], "total_site_moment_bohr_magnetons": 0.0, "start_made_by": "relaxation in the learned potential PET-OMat", "start_angstrom": {"symbols": ["Au", "Au", "Au", "Au", "Au", "Au", "Au", "Au", "Au", "Au", "Au", "Au", "Au", "Au", "Au", "Au", "Au", "Au", "Au", "Au", "Au", "Au", "Au", "Au", "Au", "Au", "Au", "Au", "Au", "Au", "Au", "Au", "Au", "Au", "Au", "Au", "Au", "Au", "Au", "Au", "Au", "Au", "Au", "Au", "Au", "Au", "Au", "Au", "Au", "Au", "Au", "Au", "Au", "Au", "Au", "Au", "Au", "Au", "Au", "Au", "Au", "Au", "Au", "Au", "Au", "Au", "Au", "Au", "Au", "Au", "Au", "Au", "Au", "Au", "Au", "Au", "Au", "Au", "Au", "Au", "Au", "Au", "Au", "Au", "Au", "Au", "Ag", "Au", "Au", "Au", "Au", "Au", "Au", "Au", "Au", "Au"], "cell": [[8.748961, 0.0, 0.0], [0.0, 8.748961, 0.0], [0.0, 0.874896, 22.723757]], "positions": [[0.736895, 8.951227, 17.638698], [2.191808, 2.654162, 18.17839], [0.734366, 5.004179, 18.883999], [2.192423, 7.452908, 19.699116], [0.73419, 1.166931, 20.354128], [2.192143, 3.589732, 20.967498], [0.734624, 6.002494, 21.72575], [2.192615, 8.433678, 22.418348], [0.734149, 1.266043, 0.342903], [2.193004, 3.695592, 1.031736], [0.734457, 6.109441, 1.788776], [2.19274, 8.53643, 2.409793], [0.735359, 2.248459, 3.061423], [2.192576, 4.700422, 3.869664], [0.735464, 7.052114, 4.574332], [2.193254, 0.752365, 5.131949], [2.195733, 6.562192, 16.997666], [0.736054, 2.209078, 15.748513], [2.185456, 4.59125, 15.075097], [0.732346, 7.063859, 14.581209], [2.195985, 0.659109, 13.857231], [0.731904, 3.087291, 13.032107], [2.186397, 5.597358, 12.407546], [0.730111, 8.035354, 11.785424], [2.193443, 1.680382, 10.962645], [0.72753, 4.124954, 10.368083], [2.187577, 6.611951, 9.734956], [0.731945, 9.035835, 8.897952], [2.193349, 2.628187, 8.172185], [0.733757, 5.104587, 7.683872], [2.191744, 7.47282, 7.008203], [0.733827, 3.142403, 5.75981], [3.650676, 8.952913, 17.631832], [5.109545, 2.654162, 18.17839], [3.650676, 5.001481, 18.890025], [5.10893, 7.452908, 19.699116], [3.650676, 1.164399, 20.351823], [5.10921, 3.589732, 20.967498], [3.650676, 6.00321, 21.725893], [5.108738, 8.433678, 22.418348], [3.650676, 1.264832, 0.342379], [5.108349, 3.695592, 1.031736], [3.650676, 6.110309, 1.790043], [5.108613, 8.53643, 2.409793], [3.650676, 2.247771, 3.062059], [5.108777, 4.700422, 3.869664], [3.650676, 7.050791, 4.578514], [5.108099, 0.752365, 5.131949], [5.10562, 6.562192, 16.997666], [3.650676, 2.22572, 15.749518], [5.115897, 4.59125, 15.075097], [3.650676, 7.056638, 14.578281], [5.105368, 0.659109, 13.857231], [3.650676, 3.088762, 13.02813], [5.114956, 5.597358, 12.407546], [3.650676, 8.038904, 11.786138], [5.10791, 1.680382, 10.962645], [3.650676, 4.116734, 10.359695], [5.113776, 6.611951, 9.734956], [3.650676, 9.030787, 8.900881], [5.108004, 2.628187, 8.172185], [3.650676, 5.104399, 7.688946], [5.109609, 7.47282, 7.008203], [3.650676, 3.144813, 5.759173], [6.564458, 8.951227, 17.638698], [8.025157, 2.654086, 18.176323], [6.566987, 5.004179, 18.883999], [8.025157, 7.453646, 19.70078], [6.567163, 1.166931, 20.354128], [8.025157, 3.591825, 20.964865], [6.566729, 6.002494, 21.72575], [8.025157, 8.433301, 22.418053], [6.567204, 1.266043, 0.342903], [8.025157, 3.695085, 1.031905], [6.566896, 6.109441, 1.788776], [8.025157, 8.535652, 2.408245], [6.565994, 2.248459, 3.061423], [8.025157, 4.70038, 3.869613], [6.565889, 7.052114, 4.574332], [8.025157, 0.754182, 5.125486], [8.025157, 6.573127, 16.998963], [6.565299, 2.209078, 15.748513], [8.025157, 4.585381, 15.102363], [6.569007, 7.063859, 14.581209], [8.025157, 0.656384, 13.85515], [6.569449, 3.087291, 13.032107], [8.025157, 5.595744, 12.436034], [6.571242, 8.035354, 11.785424], [8.025157, 1.681216, 10.965454], [6.573823, 4.124954, 10.368083], [8.025157, 6.611516, 9.735454], [6.569408, 9.035835, 8.897952], [8.025157, 2.63611, 8.177413], [6.567596, 5.104587, 7.683872], [8.025157, 7.476015, 7.000181], [6.567526, 3.142403, 5.75981]]}, "relaxed_by_dft_angstrom": {"symbols": ["Au", "Au", "Au", "Au", "Au", "Au", "Au", "Au", "Au", "Au", "Au", "Au", "Au", "Au", "Au", "Au", "Au", "Au", "Au", "Au", "Au", "Au", "Au", "Au", "Au", "Au", "Au", "Au", "Au", "Au", "Au", "Au", "Au", "Au", "Au", "Au", "Au", "Au", "Au", "Au", "Au", "Au", "Au", "Au", "Au", "Au", "Au", "Au", "Au", "Au", "Au", "Au", "Au", "Au", "Au", "Au", "Au", "Au", "Au", "Au", "Au", "Au", "Au", "Au", "Au", "Au", "Au", "Au", "Au", "Au", "Au", "Au", "Au", "Au", "Au", "Au", "Au", "Au", "Au", "Au", "Au", "Au", "Au", "Au", "Au", "Au", "Ag", "Au", "Au", "Au", "Au", "Au", "Au", "Au", "Au", "Au"], "cell": [[8.748961, 0.0, 0.0], [0.0, 8.748961, 0.0], [0.0, 0.874896, 22.723757]], "positions": [[0.736895, 8.951227, 17.638698], [2.191808, 2.654162, 18.17839], [0.734366, 5.004179, 18.883999], [2.192423, 7.452908, 19.699116], [0.73419, 1.166931, 20.354128], [2.192143, 3.589732, 20.967498], [0.734624, 6.002494, 21.72575], [2.192615, 8.433678, 22.418348], [0.734149, 1.266043, 0.342903], [2.193004, 3.695592, 1.031736], [0.734457, 6.109441, 1.788776], [2.19274, 8.53643, 2.409793], [0.735359, 2.248459, 3.061423], [2.192576, 4.700422, 3.869664], [0.735464, 7.052114, 4.574332], [2.193254, 0.752365, 5.131949], [2.195733, 6.562192, 16.997666], [0.736054, 2.209078, 15.748513], [2.185456, 4.59125, 15.075097], [0.732346, 7.063859, 14.581209], [2.195985, 0.659109, 13.857231], [0.731904, 3.087291, 13.032107], [2.186397, 5.597358, 12.407546], [0.730111, 8.035354, 11.785424], [2.193443, 1.680382, 10.962645], [0.72753, 4.124954, 10.368083], [2.187577, 6.611951, 9.734956], [0.731945, 9.035835, 8.897952], [2.193349, 2.628187, 8.172185], [0.733757, 5.104587, 7.683872], [2.191744, 7.47282, 7.008203], [0.733827, 3.142403, 5.75981], [3.650676, 8.952913, 17.631832], [5.109545, 2.654162, 18.17839], [3.650676, 5.001481, 18.890025], [5.10893, 7.452908, 19.699116], [3.650676, 1.164399, 20.351823], [5.10921, 3.589732, 20.967498], [3.650676, 6.00321, 21.725893], [5.108738, 8.433678, 22.418348], [3.650676, 1.264832, 0.342379], [5.108349, 3.695592, 1.031736], [3.650676, 6.110309, 1.790043], [5.108613, 8.53643, 2.409793], [3.650676, 2.247771, 3.062059], [5.108777, 4.700422, 3.869664], [3.650676, 7.050791, 4.578514], [5.108099, 0.752365, 5.131949], [5.10562, 6.562192, 16.997666], [3.650676, 2.22572, 15.749518], [5.115897, 4.59125, 15.075097], [3.650676, 7.056638, 14.578281], [5.105368, 0.659109, 13.857231], [3.650676, 3.088762, 13.02813], [5.114956, 5.597358, 12.407546], [3.650676, 8.038904, 11.786138], [5.10791, 1.680382, 10.962645], [3.650676, 4.116734, 10.359695], [5.113776, 6.611951, 9.734956], [3.650676, 9.030787, 8.900881], [5.108004, 2.628187, 8.172185], [3.650676, 5.104399, 7.688946], [5.109609, 7.47282, 7.008203], [3.650676, 3.144813, 5.759173], [6.564458, 8.951227, 17.638698], [8.025157, 2.654086, 18.176323], [6.566987, 5.004179, 18.883999], [8.025157, 7.453646, 19.70078], [6.567163, 1.166931, 20.354128], [8.025157, 3.591825, 20.964865], [6.566729, 6.002494, 21.72575], [8.025157, 8.433301, 22.418053], [6.567204, 1.266043, 0.342903], [8.025157, 3.695085, 1.031905], [6.566896, 6.109441, 1.788776], [8.025157, 8.535652, 2.408245], [6.565994, 2.248459, 3.061423], [8.025157, 4.70038, 3.869613], [6.565889, 7.052114, 4.574332], [8.025157, 0.754182, 5.125486], [8.025157, 6.573127, 16.998963], [6.565299, 2.209078, 15.748513], [8.025157, 4.585381, 15.102363], [6.569007, 7.063859, 14.581209], [8.025157, 0.656384, 13.85515], [6.569449, 3.087291, 13.032107], [8.025157, 5.595744, 12.436034], [6.571242, 8.035354, 11.785424], [8.025157, 1.681216, 10.965454], [6.573823, 4.124954, 10.368083], [8.025157, 6.611516, 9.735454], [6.569408, 9.035835, 8.897952], [8.025157, 2.63611, 8.177413], [6.567596, 5.104587, 7.683872], [8.025157, 7.476015, 7.000181], [6.567526, 3.142403, 5.75981]]}}, {"cell": "Σ9(221) tilt boundary with one Ag", "site": "in place of one Au, 0.0 Å from site 8, with like sites only 2.91 Å apart, 12 neighbours at 2.89–3.02 Å and the next at 3.99", "energy_from_the_grain_eV": 0.008, "k_mesh": [4, 4, 2], "energy_eV": -1258134.3038065056, "stress_GPa": [[1.8374, -0.0, -0.0], [-0.0, 0.8478, -0.0368], [-0.0, -0.0368, 0.1979]], "total_site_moment_bohr_magnetons": 0.0, "start_made_by": "relaxation in the learned potential PET-OMat", "start_angstrom": {"symbols": ["Au", "Au", "Au", "Au", "Au", "Au", "Au", "Au", "Au", "Au", "Au", "Au", "Au", "Au", "Au", "Au", "Au", "Au", "Au", "Au", "Au", "Au", "Au", "Au", "Au", "Au", "Au", "Au", "Au", "Au", "Au", "Au", "Au", "Au", "Au", "Au", "Au", "Au", "Au", "Au", "Au", "Au", "Au", "Au", "Au", "Au", "Au", "Au", "Au", "Au", "Au", "Au", "Au", "Au", "Au", "Au", "Au", "Au", "Au", "Au", "Au", "Au", "Au", "Au", "Au", "Au", "Au", "Au", "Au", "Au", "Au", "Au", "Au", "Au", "Au", "Au", "Au", "Au", "Au", "Au", "Au", "Au", "Au", "Au", "Au", "Au", "Au", "Ag", "Au", "Au", "Au", "Au", "Au", "Au", "Au", "Au"], "cell": [[8.748961, 0.0, 0.0], [0.0, 8.748961, 0.0], [0.0, 0.874896, 22.723757]], "positions": [[0.733735, 8.964185, 17.633925], [2.192516, 2.659205, 18.193996], [0.736148, 5.014283, 18.882172], [2.192516, 7.459088, 19.69646], [0.73383, 1.169046, 20.3562], [2.192516, 3.597017, 20.969939], [0.734298, 6.006005, 21.726111], [2.192516, 8.43118, 22.419447], [0.733785, 1.263352, 0.342202], [2.192516, 3.692064, 1.031531], [0.734547, 6.101678, 1.794005], [2.192516, 8.526325, 2.408692], [0.734207, 2.237396, 3.059232], [2.192516, 4.685133, 3.874161], [0.734321, 7.03444, 4.58253], [2.192516, 0.735986, 5.125253], [2.192516, 6.582085, 16.988534], [0.738144, 2.243491, 15.760183], [2.192516, 4.610443, 15.072478], [0.729003, 7.07573, 14.571265], [2.192516, 0.672401, 13.865199], [0.7378, 3.092135, 13.03287], [2.192516, 5.603511, 12.400465], [0.724928, 8.042419, 11.787712], [2.192516, 1.67525, 10.970942], [0.738924, 4.119688, 10.355791], [2.192516, 6.613497, 9.728691], [0.729979, 9.027997, 8.908916], [2.192516, 2.619797, 8.177953], [0.739808, 5.094847, 7.669617], [2.192516, 7.472312, 7.012345], [0.733284, 3.11917, 5.760689], [3.651298, 8.964185, 17.633925], [5.109748, 2.663447, 18.183835], [3.648885, 5.014283, 18.882172], [5.108505, 7.45934, 19.698191], [3.651203, 1.169046, 20.3562], [5.109064, 3.59735, 20.964957], [3.650735, 6.006005, 21.726111], [5.109044, 8.431831, 22.419662], [3.651248, 1.263352, 0.342202], [5.108965, 3.691547, 1.031], [3.650486, 6.101678, 1.794005], [5.108791, 8.526364, 2.408941], [3.650825, 2.237396, 3.059232], [5.108561, 4.685072, 3.872954], [3.650712, 7.03444, 4.58253], [5.10979, 0.735594, 5.126493], [5.107664, 6.578246, 16.993181], [3.646888, 2.243491, 15.760183], [5.110897, 4.601443, 15.078027], [3.65603, 7.07573, 14.571265], [5.110419, 0.672266, 13.861159], [3.647233, 3.092135, 13.03287], [5.112797, 5.604208, 12.405311], [3.660105, 8.042419, 11.787712], [5.106725, 1.680206, 10.971137], [3.646109, 4.119688, 10.355791], [5.107196, 6.601334, 9.729257], [3.655054, 9.027997, 8.908916], [5.109396, 2.627466, 8.182097], [3.645224, 5.094847, 7.669617], [5.110405, 7.46801, 7.011756], [3.651749, 3.11917, 5.760689], [6.566997, 8.960911, 17.63667], [8.024245, 2.663447, 18.183835], [6.566997, 5.016074, 18.880924], [8.025489, 7.45934, 19.698191], [6.566997, 1.170666, 20.355335], [8.024929, 3.59735, 20.964957], [6.566997, 6.005429, 21.725657], [8.024949, 8.431831, 22.419662], [6.566997, 1.263757, 0.341989], [8.025029, 3.691547, 1.031], [6.566997, 6.101851, 1.792962], [8.025203, 8.526364, 2.408941], [6.566997, 2.237641, 3.060734], [8.025432, 4.685072, 3.872954], [6.566997, 7.033853, 4.580908], [8.024204, 0.735594, 5.126493], [8.02633, 6.578246, 16.993181], [6.566997, 2.229687, 15.755007], [8.023097, 4.601443, 15.078027], [6.566997, 7.07471, 14.568332], [8.023575, 0.672266, 13.861159], [6.566997, 3.08538, 13.031406], [8.021197, 5.604208, 12.405311], [6.566997, 8.047519, 11.778023], [8.027269, 1.680206, 10.971137], [6.566997, 4.118675, 10.362566], [8.026797, 6.601334, 9.729257], [6.566997, 9.023213, 8.917573], [8.024597, 2.627466, 8.182097], [6.566997, 5.094865, 7.678189], [8.023589, 7.46801, 7.011756], [6.566997, 3.122989, 5.762507]]}, "relaxed_by_dft_angstrom": {"symbols": ["Au", "Au", "Au", "Au", "Au", "Au", "Au", "Au", "Au", "Au", "Au", "Au", "Au", "Au", "Au", "Au", "Au", "Au", "Au", "Au", "Au", "Au", "Au", "Au", "Au", "Au", "Au", "Au", "Au", "Au", "Au", "Au", "Au", "Au", "Au", "Au", "Au", "Au", "Au", "Au", "Au", "Au", "Au", "Au", "Au", "Au", "Au", "Au", "Au", "Au", "Au", "Au", "Au", "Au", "Au", "Au", "Au", "Au", "Au", "Au", "Au", "Au", "Au", "Au", "Au", "Au", "Au", "Au", "Au", "Au", "Au", "Au", "Au", "Au", "Au", "Au", "Au", "Au", "Au", "Au", "Au", "Au", "Au", "Au", "Au", "Au", "Au", "Ag", "Au", "Au", "Au", "Au", "Au", "Au", "Au", "Au"], "cell": [[8.748961, 0.0, 0.0], [0.0, 8.748961, 0.0], [0.0, 0.874896, 22.723757]], "positions": [[0.733735, 8.964185, 17.633925], [2.192516, 2.659205, 18.193996], [0.736148, 5.014283, 18.882172], [2.192516, 7.459088, 19.69646], [0.73383, 1.169046, 20.3562], [2.192516, 3.597017, 20.969939], [0.734298, 6.006005, 21.726111], [2.192516, 8.43118, 22.419447], [0.733785, 1.263352, 0.342202], [2.192516, 3.692064, 1.031531], [0.734547, 6.101678, 1.794005], [2.192516, 8.526325, 2.408692], [0.734207, 2.237396, 3.059232], [2.192516, 4.685133, 3.874161], [0.734321, 7.03444, 4.58253], [2.192516, 0.735986, 5.125253], [2.192516, 6.582085, 16.988534], [0.738144, 2.243491, 15.760183], [2.192516, 4.610443, 15.072478], [0.729003, 7.07573, 14.571265], [2.192516, 0.672401, 13.865199], [0.7378, 3.092135, 13.03287], [2.192516, 5.603511, 12.400465], [0.724928, 8.042419, 11.787712], [2.192516, 1.67525, 10.970942], [0.738924, 4.119688, 10.355791], [2.192516, 6.613497, 9.728691], [0.729979, 9.027997, 8.908916], [2.192516, 2.619797, 8.177953], [0.739808, 5.094847, 7.669617], [2.192516, 7.472312, 7.012345], [0.733284, 3.11917, 5.760689], [3.651298, 8.964185, 17.633925], [5.109748, 2.663447, 18.183835], [3.648885, 5.014283, 18.882172], [5.108505, 7.45934, 19.698191], [3.651203, 1.169046, 20.3562], [5.109064, 3.59735, 20.964957], [3.650735, 6.006005, 21.726111], [5.109044, 8.431831, 22.419662], [3.651248, 1.263352, 0.342202], [5.108965, 3.691547, 1.031], [3.650486, 6.101678, 1.794005], [5.108791, 8.526364, 2.408941], [3.650825, 2.237396, 3.059232], [5.108561, 4.685072, 3.872954], [3.650712, 7.03444, 4.58253], [5.10979, 0.735594, 5.126493], [5.107664, 6.578246, 16.993181], [3.646888, 2.243491, 15.760183], [5.110897, 4.601443, 15.078027], [3.65603, 7.07573, 14.571265], [5.110419, 0.672266, 13.861159], [3.647233, 3.092135, 13.03287], [5.112797, 5.604208, 12.405311], [3.660105, 8.042419, 11.787712], [5.106725, 1.680206, 10.971137], [3.646109, 4.119688, 10.355791], [5.107196, 6.601334, 9.729257], [3.655054, 9.027997, 8.908916], [5.109396, 2.627466, 8.182097], [3.645224, 5.094847, 7.669617], [5.110405, 7.46801, 7.011756], [3.651749, 3.11917, 5.760689], [6.566997, 8.960911, 17.63667], [8.024245, 2.663447, 18.183835], [6.566997, 5.016074, 18.880924], [8.025489, 7.45934, 19.698191], [6.566997, 1.170666, 20.355335], [8.024929, 3.59735, 20.964957], [6.566997, 6.005429, 21.725657], [8.024949, 8.431831, 22.419662], [6.566997, 1.263757, 0.341989], [8.025029, 3.691547, 1.031], [6.566997, 6.101851, 1.792962], [8.025203, 8.526364, 2.408941], [6.566997, 2.237641, 3.060734], [8.025432, 4.685072, 3.872954], [6.566997, 7.033853, 4.580908], [8.024204, 0.735594, 5.126493], [8.02633, 6.578246, 16.993181], [6.566997, 2.229687, 15.755007], [8.023097, 4.601443, 15.078027], [6.566997, 7.07471, 14.568332], [8.023575, 0.672266, 13.861159], [6.566997, 3.08538, 13.031406], [8.021197, 5.604208, 12.405311], [6.566997, 8.047519, 11.778023], [8.027269, 1.680206, 10.971137], [6.566997, 4.118675, 10.362566], [8.026797, 6.601334, 9.729257], [6.566997, 9.023213, 8.917573], [8.024597, 2.627466, 8.182097], [6.566997, 5.094865, 7.678189], [8.023589, 7.46801, 7.011756], [6.566997, 3.122989, 5.762507]]}}, {"cell": "Σ9(221) tilt boundary with one Ag", "site": "in place of one Au, 0.1 Å from site 3, with like sites only 2.92 Å apart, 11 neighbours at 2.78–3.42 Å and the next at 3.96", "energy_from_the_grain_eV": 0.02, "k_mesh": [4, 4, 2], "energy_eV": -1258134.2910533587, "stress_GPa": [[1.8194, -0.0, -0.0], [-0.0, 0.8624, 0.0356], [-0.0, 0.0356, 0.1877]], "total_site_moment_bohr_magnetons": 0.0, "start_made_by": "relaxation in the learned potential PET-OMat", "start_angstrom": {"symbols": ["Au", "Au", "Au", "Au", "Au", "Au", "Au", "Au", "Au", "Au", "Au", "Au", "Au", "Au", "Au", "Au", "Au", "Au", "Au", "Au", "Au", "Au", "Au", "Au", "Au", "Au", "Au", "Au", "Au", "Au", "Au", "Au", "Au", "Au", "Au", "Au", "Au", "Au", "Au", "Au", "Au", "Au", "Au", "Au", "Au", "Au", "Au", "Au", "Au", "Au", "Au", "Au", "Au", "Au", "Au", "Au", "Au", "Au", "Au", "Au", "Au", "Au", "Au", "Au", "Au", "Au", "Au", "Au", "Au", "Au", "Au", "Au", "Au", "Au", "Au", "Au", "Au", "Au", "Au", "Ag", "Au", "Au", "Au", "Au", "Au", "Au", "Au", "Au", "Au", "Au", "Au", "Au", "Au", "Au", "Au", "Au"], "cell": [[8.748961, 0.0, 0.0], [0.0, 8.748961, 0.0], [0.0, 0.874896, 22.723757]], "positions": [[0.734101, 8.956215, 17.639458], [2.192222, 2.659879, 18.181376], [0.734039, 5.0099, 18.887512], [2.190789, 7.461597, 19.699105], [0.733767, 1.17543, 20.357533], [2.192092, 3.598007, 20.970233], [0.732812, 6.013196, 21.726237], [2.190285, 8.447295, 22.420831], [0.730604, 1.271552, 0.354025], [2.192221, 3.703918, 1.024596], [0.72904, 6.12533, 1.783054], [2.188077, 8.547053, 2.422241], [0.728216, 2.246244, 3.07883], [2.196688, 4.711714, 3.83862], [0.72613, 7.08005, 4.570446], [2.189426, 0.767177, 5.141996], [2.19273, 6.569096, 16.996516], [0.734857, 2.219287, 15.752535], [2.192308, 4.59062, 15.082154], [0.735379, 7.060576, 14.579914], [2.193403, 0.660541, 13.858635], [0.733964, 3.073987, 13.030294], [2.193939, 5.580998, 12.404606], [0.735049, 8.026089, 11.790475], [2.191333, 1.650928, 10.954083], [0.732012, 4.084071, 10.36723], [2.194143, 6.604675, 9.733992], [0.728561, 9.013185, 8.874127], [2.19492, 2.605199, 8.155379], [0.744364, 5.081766, 7.722612], [2.186969, 7.459269, 6.991628], [0.748497, 3.190103, 5.742771], [3.650677, 8.956846, 17.638331], [5.109131, 2.659879, 18.181376], [3.650677, 5.010158, 18.887728], [5.110564, 7.461597, 19.699105], [3.650677, 1.17417, 20.355603], [5.109261, 3.598007, 20.970233], [3.650677, 6.016079, 21.71904], [5.111069, 8.447295, 22.420831], [3.650677, 1.271258, 0.347271], [5.109132, 3.703918, 1.024596], [3.650677, 6.129039, 1.77672], [5.113276, 8.547053, 2.422241], [3.650677, 2.250774, 3.054827], [5.104665, 4.711714, 3.83862], [3.650677, 7.059534, 4.571811], [5.111927, 0.767177, 5.141996], [5.108623, 6.569096, 16.996516], [3.650677, 2.221335, 15.751836], [5.109045, 4.59062, 15.082154], [3.650677, 7.061606, 14.57987], [5.10795, 0.660541, 13.858635], [3.650677, 3.078369, 13.026988], [5.107414, 5.580998, 12.404606], [3.650677, 8.025375, 11.788591], [5.110021, 1.650928, 10.954083], [3.650677, 4.088363, 10.355325], [5.10721, 6.604675, 9.733992], [3.650677, 9.015027, 8.884353], [5.106433, 2.605199, 8.155379], [3.650677, 5.097532, 7.692846], [5.114384, 7.459269, 6.991628], [3.650677, 3.161955, 5.742771], [6.567252, 8.956215, 17.639458], [8.025157, 2.658953, 18.18245], [6.567314, 5.0099, 18.887512], [8.025157, 7.459325, 19.69897], [6.567586, 1.17543, 20.357533], [8.025157, 3.598792, 20.972366], [6.568541, 6.013196, 21.726237], [8.025157, 8.448942, 22.423852], [6.570749, 1.271552, 0.354025], [8.025157, 3.699318, 1.037208], [6.572313, 6.12533, 1.783054], [8.025157, 8.558381, 2.454375], [6.573137, 2.246244, 3.07883], [8.025157, 4.714833, 3.859512], [6.575223, 7.08005, 4.570446], [8.025157, 0.788957, 5.23131], [8.025157, 6.56967, 16.995639], [6.566496, 2.219287, 15.752535], [8.025157, 4.588624, 15.085396], [6.565974, 7.060576, 14.579914], [8.025157, 0.657775, 13.861546], [6.567389, 3.073987, 13.030294], [8.025157, 5.581896, 12.414029], [6.566304, 8.026089, 11.790475], [8.025157, 1.650097, 10.949123], [6.569341, 4.084071, 10.36723], [8.025157, 6.598923, 9.748974], [6.572792, 9.013185, 8.874127], [8.025157, 2.598681, 8.12881], [6.556989, 5.081766, 7.722612], [8.025157, 7.401204, 7.004068], [6.552856, 3.190103, 5.742771]]}, "relaxed_by_dft_angstrom": {"symbols": ["Au", "Au", "Au", "Au", "Au", "Au", "Au", "Au", "Au", "Au", "Au", "Au", "Au", "Au", "Au", "Au", "Au", "Au", "Au", "Au", "Au", "Au", "Au", "Au", "Au", "Au", "Au", "Au", "Au", "Au", "Au", "Au", "Au", "Au", "Au", "Au", "Au", "Au", "Au", "Au", "Au", "Au", "Au", "Au", "Au", "Au", "Au", "Au", "Au", "Au", "Au", "Au", "Au", "Au", "Au", "Au", "Au", "Au", "Au", "Au", "Au", "Au", "Au", "Au", "Au", "Au", "Au", "Au", "Au", "Au", "Au", "Au", "Au", "Au", "Au", "Au", "Au", "Au", "Au", "Ag", "Au", "Au", "Au", "Au", "Au", "Au", "Au", "Au", "Au", "Au", "Au", "Au", "Au", "Au", "Au", "Au"], "cell": [[8.748961, 0.0, 0.0], [0.0, 8.748961, 0.0], [0.0, 0.874896, 22.723757]], "positions": [[0.734101, 8.956215, 17.639458], [2.192222, 2.659879, 18.181376], [0.734039, 5.0099, 18.887512], [2.190789, 7.461597, 19.699105], [0.733767, 1.17543, 20.357533], [2.192092, 3.598007, 20.970233], [0.732812, 6.013196, 21.726237], [2.190285, 8.447295, 22.420831], [0.730604, 1.271552, 0.354025], [2.192221, 3.703918, 1.024596], [0.72904, 6.12533, 1.783054], [2.188077, 8.547053, 2.422241], [0.728216, 2.246244, 3.07883], [2.196688, 4.711714, 3.83862], [0.72613, 7.08005, 4.570446], [2.189426, 0.767177, 5.141996], [2.19273, 6.569096, 16.996516], [0.734857, 2.219287, 15.752535], [2.192308, 4.59062, 15.082154], [0.735379, 7.060576, 14.579914], [2.193403, 0.660541, 13.858635], [0.733964, 3.073987, 13.030294], [2.193939, 5.580998, 12.404606], [0.735049, 8.026089, 11.790475], [2.191333, 1.650928, 10.954083], [0.732012, 4.084071, 10.36723], [2.194143, 6.604675, 9.733992], [0.728561, 9.013185, 8.874127], [2.19492, 2.605199, 8.155379], [0.744364, 5.081766, 7.722612], [2.186969, 7.459269, 6.991628], [0.748497, 3.190103, 5.742771], [3.650677, 8.956846, 17.638331], [5.109131, 2.659879, 18.181376], [3.650677, 5.010158, 18.887728], [5.110564, 7.461597, 19.699105], [3.650677, 1.17417, 20.355603], [5.109261, 3.598007, 20.970233], [3.650677, 6.016079, 21.71904], [5.111069, 8.447295, 22.420831], [3.650677, 1.271258, 0.347271], [5.109132, 3.703918, 1.024596], [3.650677, 6.129039, 1.77672], [5.113276, 8.547053, 2.422241], [3.650677, 2.250774, 3.054827], [5.104665, 4.711714, 3.83862], [3.650677, 7.059534, 4.571811], [5.111927, 0.767177, 5.141996], [5.108623, 6.569096, 16.996516], [3.650677, 2.221335, 15.751836], [5.109045, 4.59062, 15.082154], [3.650677, 7.061606, 14.57987], [5.10795, 0.660541, 13.858635], [3.650677, 3.078369, 13.026988], [5.107414, 5.580998, 12.404606], [3.650677, 8.025375, 11.788591], [5.110021, 1.650928, 10.954083], [3.650677, 4.088363, 10.355325], [5.10721, 6.604675, 9.733992], [3.650677, 9.015027, 8.884353], [5.106433, 2.605199, 8.155379], [3.650677, 5.097532, 7.692846], [5.114384, 7.459269, 6.991628], [3.650677, 3.161955, 5.742771], [6.567252, 8.956215, 17.639458], [8.025157, 2.658953, 18.18245], [6.567314, 5.0099, 18.887512], [8.025157, 7.459325, 19.69897], [6.567586, 1.17543, 20.357533], [8.025157, 3.598792, 20.972366], [6.568541, 6.013196, 21.726237], [8.025157, 8.448942, 22.423852], [6.570749, 1.271552, 0.354025], [8.025157, 3.699318, 1.037208], [6.572313, 6.12533, 1.783054], [8.025157, 8.558381, 2.454375], [6.573137, 2.246244, 3.07883], [8.025157, 4.714833, 3.859512], [6.575223, 7.08005, 4.570446], [8.025157, 0.788957, 5.23131], [8.025157, 6.56967, 16.995639], [6.566496, 2.219287, 15.752535], [8.025157, 4.588624, 15.085396], [6.565974, 7.060576, 14.579914], [8.025157, 0.657775, 13.861546], [6.567389, 3.073987, 13.030294], [8.025157, 5.581896, 12.414029], [6.566304, 8.026089, 11.790475], [8.025157, 1.650097, 10.949123], [6.569341, 4.084071, 10.36723], [8.025157, 6.598923, 9.748974], [6.572792, 9.013185, 8.874127], [8.025157, 2.598681, 8.12881], [6.556989, 5.081766, 7.722612], [8.025157, 7.401204, 7.004068], [6.552856, 3.190103, 5.742771]]}}, {"cell": "clean Σ11(113) tilt boundary", "k_mesh": [4, 4, 2], "energy_eV": -1263695.1050534805, "stress_GPa": [[1.6013, 0.0228, -0.0602], [0.0228, 1.009, -0.0839], [-0.0602, -0.0839, 0.1366]], "total_site_moment_bohr_magnetons": 0.0, "start_made_by": "relaxation in the learned potential PET-OMat", "start_angstrom": {"symbols": ["Au", "Au", "Au", "Au", "Au", "Au", "Au", "Au", "Au", "Au", "Au", "Au", "Au", "Au", "Au", "Au", "Au", "Au", "Au", "Au", "Au", "Au", "Au", "Au", "Au", "Au", "Au", "Au", "Au", "Au", "Au", "Au", "Au", "Au", "Au", "Au", "Au", "Au", "Au", "Au", "Au", "Au", "Au", "Au", "Au", "Au", "Au", "Au", "Au", "Au", "Au", "Au", "Au", "Au", "Au", "Au", "Au", "Au", "Au", "Au", "Au", "Au", "Au", "Au", "Au", "Au", "Au", "Au", "Au", "Au", "Au", "Au", "Au", "Au", "Au", "Au", "Au", "Au", "Au", "Au", "Au", "Au", "Au", "Au", "Au", "Au", "Au", "Au", "Au", "Au", "Au", "Au", "Au", "Au", "Au", "Au"], "cell": [[8.748961, 0.0, -0.0], [0.0, 9.672341, 0.0], [-1.45816, 0.322411, 20.203903]], "positions": [[1.474496, 0.889188, 15.903014], [1.472455, 3.501271, 17.052538], [0.012107, 1.27836, 18.371809], [0.009896, 3.880504, 19.562474], [2.925532, 1.340649, 0.649553], [2.923322, 3.942793, 1.840217], [1.462973, 1.719882, 3.159488], [1.460933, 4.331966, 4.309012], [0.013176, 3.117841, 14.535569], [1.46879, 0.89803, 13.159774], [1.469209, 3.515287, 12.022887], [0.009664, 1.307419, 10.686783], [2.925765, 3.913735, 9.525243], [1.46622, 1.705866, 8.18914], [1.466639, 4.323123, 7.052253], [2.922253, 2.103312, 5.676458], [2.932656, 5.725358, 15.903014], [2.930615, 8.337442, 17.052538], [1.470267, 6.114531, 18.371809], [1.468057, 8.716675, 19.562474], [4.383692, 6.17682, 0.649553], [4.381482, 8.778964, 1.840217], [2.921134, 6.556053, 3.159488], [2.919093, 9.168136, 4.309012], [1.471336, 7.954012, 14.535569], [2.92695, 5.734201, 13.159774], [2.927369, 8.351458, 12.022887], [1.467824, 6.143589, 10.686783], [4.383925, 8.749905, 9.525243], [2.92438, 6.542037, 8.18914], [2.924799, 9.159294, 7.052253], [4.380413, 6.939483, 5.676458], [4.390816, 0.889188, 15.903014], [4.388776, 3.501271, 17.052538], [2.928428, 1.27836, 18.371809], [2.926217, 3.880504, 19.562474], [5.841853, 1.340649, 0.649553], [5.839642, 3.942793, 1.840217], [4.379294, 1.719882, 3.159488], [4.377253, 4.331966, 4.309012], [2.929496, 3.117841, 14.535569], [4.38511, 0.89803, 13.159774], [4.385529, 3.515287, 12.022887], [2.925984, 1.307419, 10.686783], [5.842086, 3.913735, 9.525243], [4.382541, 1.705866, 8.18914], [4.382959, 4.323123, 7.052253], [5.838574, 2.103312, 5.676458], [5.848977, 5.725358, 15.903014], [5.846936, 8.337442, 17.052538], [4.386588, 6.114531, 18.371809], [4.384377, 8.716675, 19.562474], [7.300013, 6.17682, 0.649553], [7.297802, 8.778964, 1.840217], [5.837454, 6.556053, 3.159488], [5.835413, 9.168136, 4.309012], [4.387656, 7.954012, 14.535569], [5.84327, 5.734201, 13.159774], [5.843689, 8.351458, 12.022887], [4.384144, 6.143589, 10.686783], [7.300246, 8.749905, 9.525243], [5.840701, 6.542037, 8.18914], [5.84112, 9.159294, 7.052253], [7.296734, 6.939483, 5.676458], [7.307137, 0.889188, 15.903014], [7.305096, 3.501271, 17.052538], [5.844748, 1.27836, 18.371809], [5.842537, 3.880504, 19.562474], [0.009212, 1.340649, 0.649553], [0.007001, 3.942793, 1.840217], [7.295614, 1.719882, 3.159488], [7.293574, 4.331966, 4.309012], [5.845817, 3.117841, 14.535569], [7.301431, 0.89803, 13.159774], [7.30185, 3.515287, 12.022887], [5.842305, 1.307419, 10.686783], [0.009445, 3.913735, 9.525243], [7.298861, 1.705866, 8.18914], [7.29928, 4.323123, 7.052253], [0.005933, 2.103312, 5.676458], [0.016336, 5.725358, 15.903014], [0.014295, 8.337442, 17.052538], [7.302908, 6.114531, 18.371809], [7.300698, 8.716675, 19.562474], [1.467372, 6.17682, 0.649553], [1.465161, 8.778964, 1.840217], [0.004813, 6.556053, 3.159488], [0.002772, 9.168136, 4.309012], [7.303977, 7.954012, 14.535569], [0.010629, 5.734201, 13.159774], [0.011048, 8.351458, 12.022887], [7.300465, 6.143589, 10.686783], [1.467605, 8.749905, 9.525243], [0.00806, 6.542037, 8.18914], [0.008479, 9.159294, 7.052253], [1.464093, 6.939483, 5.676458]]}, "relaxed_by_dft_angstrom": {"symbols": ["Au", "Au", "Au", "Au", "Au", "Au", "Au", "Au", "Au", "Au", "Au", "Au", "Au", "Au", "Au", "Au", "Au", "Au", "Au", "Au", "Au", "Au", "Au", "Au", "Au", "Au", "Au", "Au", "Au", "Au", "Au", "Au", "Au", "Au", "Au", "Au", "Au", "Au", "Au", "Au", "Au", "Au", "Au", "Au", "Au", "Au", "Au", "Au", "Au", "Au", "Au", "Au", "Au", "Au", "Au", "Au", "Au", "Au", "Au", "Au", "Au", "Au", "Au", "Au", "Au", "Au", "Au", "Au", "Au", "Au", "Au", "Au", "Au", "Au", "Au", "Au", "Au", "Au", "Au", "Au", "Au", "Au", "Au", "Au", "Au", "Au", "Au", "Au", "Au", "Au", "Au", "Au", "Au", "Au", "Au", "Au"], "cell": [[8.748961, 0.0, 0.0], [0.0, 9.672341, 0.0], [-1.45816, 0.322411, 20.203903]], "positions": [[1.462733, 0.82337, 15.901835], [1.465332, 3.448402, 17.048125], [0.008065, 1.247848, 18.374719], [0.009498, 3.867455, 19.557189], [2.92593, 1.353698, 0.654838], [2.927363, 3.973306, 1.837307], [1.470097, 1.772751, 3.163901], [1.472696, 4.397784, 4.310191], [0.010022, 3.039723, 14.536268], [1.473554, 0.843399, 13.15572], [1.470501, 3.47619, 12.028495], [0.010741, 1.298794, 10.679949], [2.924688, 3.92236, 9.532078], [1.464928, 1.744964, 8.183531], [1.461875, 4.377754, 7.056307], [2.925407, 2.181431, 5.675758], [2.920893, 5.65954, 15.901835], [2.923492, 8.284573, 17.048125], [1.466226, 6.084018, 18.374719], [1.467659, 8.703626, 19.557189], [4.384091, 6.189869, 0.654838], [4.385524, 8.809476, 1.837307], [2.928257, 6.608922, 3.163901], [2.930856, 9.233954, 4.310191], [1.468182, 7.875893, 14.536268], [2.931714, 5.67957, 13.15572], [2.928662, 8.31236, 12.028495], [1.468901, 6.134964, 10.679949], [4.382848, 8.75853, 9.532078], [2.923088, 6.581134, 8.183531], [2.920035, 9.213925, 7.056307], [4.383567, 7.017601, 5.675758], [4.379053, 0.82337, 15.901835], [4.381652, 3.448402, 17.048125], [2.924386, 1.247848, 18.374719], [2.925819, 3.867455, 19.557189], [5.842251, 1.353698, 0.654838], [5.843684, 3.973306, 1.837307], [4.386417, 1.772751, 3.163901], [4.389017, 4.397784, 4.310191], [2.926343, 3.039723, 14.536268], [4.389874, 0.843399, 13.15572], [4.386822, 3.47619, 12.028495], [2.927061, 1.298794, 10.679949], [5.841008, 3.92236, 9.532078], [4.381248, 1.744964, 8.183531], [4.378195, 4.377754, 7.056307], [5.841727, 2.181431, 5.675758], [5.837213, 5.65954, 15.901835], [5.839812, 8.284573, 17.048125], [4.382546, 6.084018, 18.374719], [4.383979, 8.703626, 19.557189], [7.300411, 6.189869, 0.654838], [7.301844, 8.809476, 1.837307], [5.844578, 6.608922, 3.163901], [5.847177, 9.233954, 4.310191], [4.384503, 7.875893, 14.536268], [5.848035, 5.67957, 13.15572], [5.844982, 8.31236, 12.028495], [4.385221, 6.134964, 10.679949], [7.299168, 8.75853, 9.532078], [5.839408, 6.581134, 8.183531], [5.836355, 9.213925, 7.056307], [7.299887, 7.017601, 5.675758], [7.295373, 0.82337, 15.901835], [7.297973, 3.448402, 17.048125], [5.840706, 1.247848, 18.374719], [5.842139, 3.867455, 19.557189], [0.00961, 1.353698, 0.654838], [0.011043, 3.973306, 1.837307], [7.302738, 1.772751, 3.163901], [7.305337, 4.397784, 4.310191], [5.842663, 3.039723, 14.536268], [7.306195, 0.843399, 13.15572], [7.303142, 3.47619, 12.028495], [5.843382, 1.298794, 10.679949], [0.008368, 3.92236, 9.532078], [7.297568, 1.744964, 8.183531], [7.294516, 4.377754, 7.056307], [0.009086, 2.181431, 5.675758], [0.004572, 5.65954, 15.901835], [0.007172, 8.284573, 17.048125], [7.298866, 6.084018, 18.374719], [7.300299, 8.703626, 19.557189], [1.46777, 6.189869, 0.654838], [1.469203, 8.809476, 1.837307], [0.011937, 6.608922, 3.163901], [0.014536, 9.233954, 4.310191], [7.300823, 7.875893, 14.536268], [0.015394, 5.67957, 13.15572], [0.012341, 8.31236, 12.028495], [7.301542, 6.134964, 10.679949], [1.466528, 8.75853, 9.532078], [0.006767, 6.581134, 8.183531], [0.003715, 9.213925, 7.056307], [1.467247, 7.017601, 5.675758]]}}, {"cell": "Σ11(113) tilt boundary with one Ag", "site": "in place of one Au, 0.0 Å from site 4, with like sites only 2.86 Å apart, 12 neighbours at 2.87–2.98 Å and the next at 4.02", "energy_from_the_grain_eV": -0.0, "k_mesh": [4, 4, 2], "energy_eV": -1258135.768751262, "stress_GPa": [[1.6138, 0.0225, -0.0652], [0.0225, 1.0263, -0.0851], [-0.0652, -0.0851, 0.1911]], "total_site_moment_bohr_magnetons": 0.0, "start_made_by": "relaxation in the learned potential PET-OMat", "start_angstrom": {"symbols": ["Au", "Au", "Au", "Au", "Au", "Au", "Au", "Au", "Au", "Au", "Au", "Au", "Ag", "Au", "Au", "Au", "Au", "Au", "Au", "Au", "Au", "Au", "Au", "Au", "Au", "Au", "Au", "Au", "Au", "Au", "Au", "Au", "Au", "Au", "Au", "Au", "Au", "Au", "Au", "Au", "Au", "Au", "Au", "Au", "Au", "Au", "Au", "Au", "Au", "Au", "Au", "Au", "Au", "Au", "Au", "Au", "Au", "Au", "Au", "Au", "Au", "Au", "Au", "Au", "Au", "Au", "Au", "Au", "Au", "Au", "Au", "Au", "Au", "Au", "Au", "Au", "Au", "Au", "Au", "Au", "Au", "Au", "Au", "Au", "Au", "Au", "Au", "Au", "Au", "Au", "Au", "Au", "Au", "Au", "Au", "Au"], "cell": [[8.748961, 0.0, 0.0], [0.0, 9.672341, 0.0], [-1.45816, 0.322411, 20.203903]], "positions": [[1.466163, 0.813809, 15.907471], [1.464164, 3.442024, 17.053422], [0.01008, 1.245501, 18.380637], [0.008746, 3.86962, 19.562037], [2.923691, 1.359323, 0.661141], [2.926896, 3.982712, 1.836369], [1.466582, 1.785696, 3.171621], [1.472772, 4.413341, 4.30651], [0.007669, 3.034718, 14.547362], [1.473852, 0.841003, 13.16121], [1.475054, 3.472859, 12.026097], [0.018121, 1.310007, 10.681832], [2.928533, 3.928713, 9.528634], [1.473013, 1.759718, 8.190686], [1.461795, 4.392345, 7.058031], [2.924883, 2.207252, 5.685168], [2.917184, 5.650898, 15.900696], [2.926088, 8.276358, 17.051405], [1.46742, 6.08244, 18.377612], [1.469579, 8.706022, 19.561836], [4.384013, 6.19704, 0.658785], [4.382357, 8.819289, 1.844546], [2.928069, 6.624749, 3.16756], [2.922681, 9.250568, 4.319909], [1.468945, 7.866479, 14.538703], [2.935339, 5.663348, 13.153649], [2.930831, 8.30337, 12.037413], [1.475402, 6.13393, 10.682853], [4.387355, 8.765106, 9.540369], [2.926463, 6.588258, 8.1888], [2.928755, 9.23247, 7.063632], [4.383603, 7.031986, 5.681539], [4.38289, 0.813417, 15.907888], [4.379101, 3.441387, 17.051974], [2.925695, 1.244623, 18.380055], [2.925599, 3.869055, 19.560058], [5.83934, 1.358493, 0.660849], [5.843775, 3.981833, 1.839715], [4.381545, 1.785627, 3.171584], [4.387795, 4.413547, 4.306831], [2.924746, 3.02794, 14.540284], [4.388592, 0.84116, 13.161302], [4.387949, 3.472785, 12.025349], [2.931642, 1.304119, 10.68522], [5.837131, 3.930479, 9.534283], [4.384527, 1.759875, 8.190946], [4.383905, 4.392322, 7.058217], [5.840413, 2.190547, 5.681898], [5.833751, 5.651026, 15.905021], [5.842025, 8.276442, 17.053485], [4.381499, 6.082929, 18.376961], [4.385719, 8.705351, 19.563348], [7.300065, 6.19645, 0.65852], [7.299394, 8.817789, 1.845753], [5.845283, 6.621974, 3.169], [5.839398, 9.245904, 4.319015], [4.386089, 7.867178, 14.538854], [5.850825, 5.67864, 13.158102], [5.849397, 8.32055, 12.036391], [4.385792, 6.134217, 10.682225], [7.304853, 8.767472, 9.540995], [5.841058, 6.586193, 8.193617], [5.845956, 9.217401, 7.064732], [7.30086, 7.020509, 5.68349], [7.298663, 0.813982, 15.907341], [7.295769, 3.441403, 17.058584], [5.842528, 1.244454, 18.381068], [5.840191, 3.869207, 19.561053], [0.007596, 1.35899, 0.661681], [0.008747, 3.982518, 1.839997], [7.298505, 1.782812, 3.169889], [7.30433, 4.40717, 4.313229], [5.842204, 3.034819, 14.546036], [7.305882, 0.854101, 13.160079], [7.305813, 3.483163, 12.032452], [5.845141, 1.310043, 10.682085], [0.020222, 3.930063, 9.533965], [7.303346, 1.753022, 8.185857], [7.296628, 4.385299, 7.061138], [0.009227, 2.19145, 5.682094], [0.00053, 5.651454, 15.905405], [0.009797, 8.277234, 17.052902], [7.299001, 6.082988, 18.378673], [7.301896, 8.705875, 19.56368], [1.468053, 6.197624, 0.658233], [1.467145, 8.8193, 1.84521], [0.011024, 6.622026, 3.169165], [0.005971, 9.245759, 4.319722], [7.301708, 7.872947, 14.540536], [0.018873, 5.67858, 13.158801], [0.012684, 8.320577, 12.036097], [7.305474, 6.140942, 10.686933], [1.474041, 8.764559, 9.540454], [0.01253, 6.585851, 8.193518], [0.011084, 9.217309, 7.065262], [1.468976, 7.031902, 5.681405]]}, "relaxed_by_dft_angstrom": {"symbols": ["Au", "Au", "Au", "Au", "Au", "Au", "Au", "Au", "Au", "Au", "Au", "Au", "Ag", "Au", "Au", "Au", "Au", "Au", "Au", "Au", "Au", "Au", "Au", "Au", "Au", "Au", "Au", "Au", "Au", "Au", "Au", "Au", "Au", "Au", "Au", "Au", "Au", "Au", "Au", "Au", "Au", "Au", "Au", "Au", "Au", "Au", "Au", "Au", "Au", "Au", "Au", "Au", "Au", "Au", "Au", "Au", "Au", "Au", "Au", "Au", "Au", "Au", "Au", "Au", "Au", "Au", "Au", "Au", "Au", "Au", "Au", "Au", "Au", "Au", "Au", "Au", "Au", "Au", "Au", "Au", "Au", "Au", "Au", "Au", "Au", "Au", "Au", "Au", "Au", "Au", "Au", "Au", "Au", "Au", "Au", "Au"], "cell": [[8.748961, 0.0, 0.0], [0.0, 9.672341, 0.0], [-1.45816, 0.322411, 20.203903]], "positions": [[1.466163, 0.813809, 15.907471], [1.464164, 3.442024, 17.053422], [0.01008, 1.245501, 18.380637], [0.008746, 3.86962, 19.562037], [2.923691, 1.359323, 0.661141], [2.926896, 3.982712, 1.836369], [1.466582, 1.785696, 3.171621], [1.472772, 4.413341, 4.30651], [0.007669, 3.034718, 14.547362], [1.473852, 0.841003, 13.16121], [1.475054, 3.472859, 12.026097], [0.018121, 1.310007, 10.681832], [2.928533, 3.928713, 9.528634], [1.473013, 1.759718, 8.190686], [1.461795, 4.392345, 7.058031], [2.924883, 2.207252, 5.685168], [2.917184, 5.650898, 15.900696], [2.926088, 8.276358, 17.051405], [1.46742, 6.08244, 18.377612], [1.469579, 8.706022, 19.561836], [4.384013, 6.19704, 0.658785], [4.382357, 8.819289, 1.844546], [2.928069, 6.624749, 3.16756], [2.922681, 9.250568, 4.319909], [1.468945, 7.866479, 14.538703], [2.935339, 5.663348, 13.153649], [2.930831, 8.30337, 12.037413], [1.475402, 6.13393, 10.682853], [4.387355, 8.765106, 9.540369], [2.926463, 6.588258, 8.1888], [2.928755, 9.23247, 7.063632], [4.383603, 7.031986, 5.681539], [4.38289, 0.813417, 15.907888], [4.379101, 3.441387, 17.051974], [2.925695, 1.244623, 18.380055], [2.925599, 3.869055, 19.560058], [5.83934, 1.358493, 0.660849], [5.843775, 3.981833, 1.839715], [4.381545, 1.785627, 3.171584], [4.387795, 4.413547, 4.306831], [2.924746, 3.02794, 14.540284], [4.388592, 0.84116, 13.161302], [4.387949, 3.472785, 12.025349], [2.931642, 1.304119, 10.68522], [5.837131, 3.930479, 9.534283], [4.384527, 1.759875, 8.190946], [4.383905, 4.392322, 7.058217], [5.840413, 2.190547, 5.681898], [5.833751, 5.651026, 15.905021], [5.842025, 8.276442, 17.053485], [4.381499, 6.082929, 18.376961], [4.385719, 8.705351, 19.563348], [7.300065, 6.19645, 0.65852], [7.299394, 8.817789, 1.845753], [5.845283, 6.621974, 3.169], [5.839398, 9.245904, 4.319015], [4.386089, 7.867178, 14.538854], [5.850825, 5.67864, 13.158102], [5.849397, 8.32055, 12.036391], [4.385792, 6.134217, 10.682225], [7.304853, 8.767472, 9.540995], [5.841058, 6.586193, 8.193617], [5.845956, 9.217401, 7.064732], [7.30086, 7.020509, 5.68349], [7.298663, 0.813982, 15.907341], [7.295769, 3.441403, 17.058584], [5.842528, 1.244454, 18.381068], [5.840191, 3.869207, 19.561053], [0.007596, 1.35899, 0.661681], [0.008747, 3.982518, 1.839997], [7.298505, 1.782812, 3.169889], [7.30433, 4.40717, 4.313229], [5.842204, 3.034819, 14.546036], [7.305882, 0.854101, 13.160079], [7.305813, 3.483163, 12.032452], [5.845141, 1.310043, 10.682085], [0.020222, 3.930063, 9.533965], [7.303346, 1.753022, 8.185857], [7.296628, 4.385299, 7.061138], [0.009227, 2.19145, 5.682094], [0.00053, 5.651454, 15.905405], [0.009797, 8.277234, 17.052902], [7.299001, 6.082988, 18.378673], [7.301896, 8.705875, 19.56368], [1.468053, 6.197624, 0.658233], [1.467145, 8.8193, 1.84521], [0.011024, 6.622026, 3.169165], [0.005971, 9.245759, 4.319722], [7.301708, 7.872947, 14.540536], [0.018873, 5.67858, 13.158801], [0.012684, 8.320577, 12.036097], [7.305474, 6.140942, 10.686933], [1.474041, 8.764559, 9.540454], [0.01253, 6.585851, 8.193518], [0.011084, 9.217309, 7.065262], [1.468976, 7.031902, 5.681405]]}}, {"cell": "Σ11(113) tilt boundary with one Ag", "site": "in place of one Au, 0.0 Å from site 1, with like sites only 2.75 Å apart, 11 neighbours at 2.75–2.98 Å and the next at 3.98", "energy_from_the_grain_eV": 0.04, "k_mesh": [4, 4, 2], "energy_eV": -1258135.7281508273, "stress_GPa": [[1.6086, 0.0212, -0.0659], [0.0212, 1.0144, -0.095], [-0.0659, -0.095, 0.1772]], "total_site_moment_bohr_magnetons": 0.0, "start_made_by": "relaxation in the learned potential PET-OMat", "start_angstrom": {"symbols": ["Au", "Au", "Au", "Au", "Au", "Au", "Au", "Au", "Au", "Au", "Au", "Au", "Au", "Au", "Au", "Au", "Au", "Au", "Au", "Au", "Au", "Au", "Au", "Au", "Au", "Au", "Au", "Au", "Au", "Au", "Au", "Au", "Au", "Au", "Au", "Au", "Au", "Au", "Au", "Au", "Au", "Au", "Au", "Au", "Au", "Au", "Ag", "Au", "Au", "Au", "Au", "Au", "Au", "Au", "Au", "Au", "Au", "Au", "Au", "Au", "Au", "Au", "Au", "Au", "Au", "Au", "Au", "Au", "Au", "Au", "Au", "Au", "Au", "Au", "Au", "Au", "Au", "Au", "Au", "Au", "Au", "Au", "Au", "Au", "Au", "Au", "Au", "Au", "Au", "Au", "Au", "Au", "Au", "Au", "Au", "Au"], "cell": [[8.748961, 0.0, 0.0], [0.0, 9.672341, 0.0], [-1.45816, 0.322411, 20.203903]], "positions": [[1.467472, 0.81536, 15.90772], [1.465229, 3.442458, 17.055666], [0.010829, 1.243734, 18.380567], [0.005361, 3.866848, 19.559412], [2.923742, 1.353922, 0.660237], [2.920828, 3.975132, 1.832663], [1.464119, 1.782615, 3.168939], [1.480601, 4.406437, 4.321821], [0.010102, 3.033705, 14.550001], [1.473355, 0.840914, 13.161125], [1.472928, 3.477465, 12.042128], [0.015225, 1.314547, 10.686912], [2.931235, 3.927543, 9.527323], [1.474154, 1.764086, 8.186746], [1.46369, 4.393792, 7.067635], [2.930406, 2.206625, 5.683199], [2.917394, 5.65302, 15.903131], [2.926473, 8.277041, 17.052537], [1.466999, 6.081418, 18.379129], [1.469792, 8.702301, 19.563449], [4.383719, 6.19119, 0.660378], [4.382411, 8.813937, 1.845065], [2.925909, 6.617449, 3.167464], [2.919803, 9.247574, 4.315488], [1.469756, 7.870619, 14.53977], [2.937466, 5.677062, 13.155257], [2.931752, 8.310248, 12.029259], [1.473505, 6.141164, 10.68287], [4.388592, 8.757667, 9.537496], [2.92804, 6.59057, 8.182335], [2.929379, 9.231614, 7.062505], [4.383205, 7.03716, 5.675105], [4.382853, 0.815142, 15.907619], [4.380055, 3.442251, 17.051417], [2.926288, 1.243355, 18.380398], [2.925649, 3.866765, 19.560587], [5.839988, 1.353672, 0.660241], [5.848556, 3.975392, 1.83279], [4.381938, 1.782791, 3.168899], [4.388207, 4.412575, 4.298202], [2.926161, 3.033982, 14.541544], [4.390028, 0.838664, 13.160999], [4.390232, 3.471275, 12.030449], [2.933106, 1.303805, 10.68647], [5.842005, 3.927573, 9.527217], [4.387195, 1.76047, 8.189438], [4.380476, 4.395859, 7.050015], [5.835422, 2.205287, 5.682661], [5.834043, 5.652765, 15.903225], [5.842324, 8.276728, 17.053403], [4.38264, 6.081806, 18.377506], [4.385741, 8.701829, 19.564125], [7.301032, 6.192811, 0.661009], [7.300843, 8.813788, 1.845879], [5.845627, 6.618107, 3.167659], [5.842149, 9.248611, 4.314491], [4.386216, 7.870571, 14.538423], [5.849816, 5.677536, 13.154917], [5.846398, 8.309583, 12.029481], [4.38821, 6.126382, 10.673265], [7.306098, 8.776781, 9.539347], [5.839143, 6.590325, 8.18289], [5.843648, 9.23049, 7.061797], [7.296352, 7.025385, 5.687561], [7.298642, 0.814593, 15.908321], [7.295016, 3.441837, 17.052111], [5.842182, 1.242885, 18.380627], [5.84383, 3.867024, 19.557929], [0.007435, 1.356652, 0.659313], [0.009501, 3.980776, 1.84861], [7.301086, 1.782422, 3.16919], [7.295809, 4.406326, 4.321938], [5.840634, 3.034549, 14.540649], [7.305876, 0.840721, 13.161945], [7.306786, 3.477819, 12.041881], [5.847323, 1.303172, 10.686225], [0.012011, 3.935747, 9.544919], [7.300416, 1.763668, 8.186125], [7.294759, 4.39318, 7.067444], [0.009078, 2.196792, 5.680944], [0.001118, 5.653266, 15.906898], [0.009864, 8.278084, 17.053583], [7.298929, 6.082578, 18.379646], [7.302008, 8.703322, 19.564096], [1.466997, 6.193066, 0.660933], [1.465443, 8.813695, 1.846015], [0.011179, 6.61276, 3.177625], [0.005972, 9.241184, 4.320436], [7.301558, 7.870214, 14.539734], [0.019003, 5.680633, 13.160456], [0.015224, 8.315094, 12.032197], [7.304265, 6.142189, 10.682321], [1.470771, 8.776595, 9.539862], [0.009438, 6.599369, 8.194648], [0.012417, 9.231816, 7.065041], [1.469805, 7.026008, 5.687122]]}, "relaxed_by_dft_angstrom": {"symbols": ["Au", "Au", "Au", "Au", "Au", "Au", "Au", "Au", "Au", "Au", "Au", "Au", "Au", "Au", "Au", "Au", "Au", "Au", "Au", "Au", "Au", "Au", "Au", "Au", "Au", "Au", "Au", "Au", "Au", "Au", "Au", "Au", "Au", "Au", "Au", "Au", "Au", "Au", "Au", "Au", "Au", "Au", "Au", "Au", "Au", "Au", "Ag", "Au", "Au", "Au", "Au", "Au", "Au", "Au", "Au", "Au", "Au", "Au", "Au", "Au", "Au", "Au", "Au", "Au", "Au", "Au", "Au", "Au", "Au", "Au", "Au", "Au", "Au", "Au", "Au", "Au", "Au", "Au", "Au", "Au", "Au", "Au", "Au", "Au", "Au", "Au", "Au", "Au", "Au", "Au", "Au", "Au", "Au", "Au", "Au", "Au"], "cell": [[8.748961, 0.0, 0.0], [0.0, 9.672341, 0.0], [-1.45816, 0.322411, 20.203903]], "positions": [[1.467472, 0.81536, 15.90772], [1.465229, 3.442458, 17.055666], [0.010829, 1.243734, 18.380567], [0.005361, 3.866848, 19.559412], [2.923742, 1.353922, 0.660237], [2.920828, 3.975132, 1.832663], [1.464119, 1.782615, 3.168939], [1.480601, 4.406437, 4.321821], [0.010102, 3.033705, 14.550001], [1.473355, 0.840914, 13.161125], [1.472928, 3.477465, 12.042128], [0.015225, 1.314547, 10.686912], [2.931235, 3.927543, 9.527323], [1.474154, 1.764086, 8.186746], [1.46369, 4.393792, 7.067635], [2.930406, 2.206625, 5.683199], [2.917394, 5.65302, 15.903131], [2.926473, 8.277041, 17.052537], [1.466999, 6.081418, 18.379129], [1.469792, 8.702301, 19.563449], [4.383719, 6.19119, 0.660378], [4.382411, 8.813937, 1.845065], [2.925909, 6.617449, 3.167464], [2.919803, 9.247574, 4.315488], [1.469756, 7.870619, 14.53977], [2.937466, 5.677062, 13.155257], [2.931752, 8.310248, 12.029259], [1.473505, 6.141164, 10.68287], [4.388592, 8.757667, 9.537496], [2.92804, 6.59057, 8.182335], [2.929379, 9.231614, 7.062505], [4.383205, 7.03716, 5.675105], [4.382853, 0.815142, 15.907619], [4.380055, 3.442251, 17.051417], [2.926288, 1.243355, 18.380398], [2.925649, 3.866765, 19.560587], [5.839988, 1.353672, 0.660241], [5.848556, 3.975392, 1.83279], [4.381938, 1.782791, 3.168899], [4.388207, 4.412575, 4.298202], [2.926161, 3.033982, 14.541544], [4.390028, 0.838664, 13.160999], [4.390232, 3.471275, 12.030449], [2.933106, 1.303805, 10.68647], [5.842005, 3.927573, 9.527217], [4.387195, 1.76047, 8.189438], [4.380476, 4.395859, 7.050015], [5.835422, 2.205287, 5.682661], [5.834043, 5.652765, 15.903225], [5.842324, 8.276728, 17.053403], [4.38264, 6.081806, 18.377506], [4.385741, 8.701829, 19.564125], [7.301032, 6.192811, 0.661009], [7.300843, 8.813788, 1.845879], [5.845627, 6.618107, 3.167659], [5.842149, 9.248611, 4.314491], [4.386216, 7.870571, 14.538423], [5.849816, 5.677536, 13.154917], [5.846398, 8.309583, 12.029481], [4.38821, 6.126382, 10.673265], [7.306098, 8.776781, 9.539347], [5.839143, 6.590325, 8.18289], [5.843648, 9.23049, 7.061797], [7.296352, 7.025385, 5.687561], [7.298642, 0.814593, 15.908321], [7.295016, 3.441837, 17.052111], [5.842182, 1.242885, 18.380627], [5.84383, 3.867024, 19.557929], [0.007435, 1.356652, 0.659313], [0.009501, 3.980776, 1.84861], [7.301086, 1.782422, 3.16919], [7.295809, 4.406326, 4.321938], [5.840634, 3.034549, 14.540649], [7.305876, 0.840721, 13.161945], [7.306786, 3.477819, 12.041881], [5.847323, 1.303172, 10.686225], [0.012011, 3.935747, 9.544919], [7.300416, 1.763668, 8.186125], [7.294759, 4.39318, 7.067444], [0.009078, 2.196792, 5.680944], [0.001118, 5.653266, 15.906898], [0.009864, 8.278084, 17.053583], [7.298929, 6.082578, 18.379646], [7.302008, 8.703322, 19.564096], [1.466997, 6.193066, 0.660933], [1.465443, 8.813695, 1.846015], [0.011179, 6.61276, 3.177625], [0.005972, 9.241184, 4.320436], [7.301558, 7.870214, 14.539734], [0.019003, 5.680633, 13.160456], [0.015224, 8.315094, 12.032197], [7.304265, 6.142189, 10.682321], [1.470771, 8.776595, 9.539862], [0.009438, 6.599369, 8.194648], [0.012417, 9.231816, 7.065041], [1.469805, 7.026008, 5.687122]]}}, {"cell": "clean Σ5(100) twist boundary", "k_mesh": [4, 4, 2], "energy_eV": -1316346.947718376, "stress_GPa": [[1.8846, -0.038, -0.0541], [-0.038, 1.7833, 0.018], [-0.0541, 0.018, 0.1908]], "total_site_moment_bohr_magnetons": 0.0, "start_made_by": "relaxation in the learned potential PET-OMat", "start_angstrom": {"symbols": ["Au", "Au", "Au", "Au", "Au", "Au", "Au", "Au", "Au", "Au", "Au", "Au", "Au", "Au", "Au", "Au", "Au", "Au", "Au", "Au", "Au", "Au", "Au", "Au", "Au", "Au", "Au", "Au", "Au", "Au", "Au", "Au", "Au", "Au", "Au", "Au", "Au", "Au", "Au", "Au", "Au", "Au", "Au", "Au", "Au", "Au", "Au", "Au", "Au", "Au", "Au", "Au", "Au", "Au", "Au", "Au", "Au", "Au", "Au", "Au", "Au", "Au", "Au", "Au", "Au", "Au", "Au", "Au", "Au", "Au", "Au", "Au", "Au", "Au", "Au", "Au", "Au", "Au", "Au", "Au", "Au", "Au", "Au", "Au", "Au", "Au", "Au", "Au", "Au", "Au", "Au", "Au", "Au", "Au", "Au", "Au", "Au", "Au", "Au", "Au"], "cell": [[8.748961, -2.91632, 0.0], [2.91632, 8.748961, 0.0], [1.749792, -0.583264, 21.268301]], "positions": [[10.52832, 2.248546, 17.20622], [4.685574, 2.324675, 16.860195], [4.673985, 5.31329, 17.206249], [7.675675, 2.337467, 17.205697], [10.43812, -0.601266, 17.205359], [11.928068, 3.802462, 19.191777], [6.127068, 3.735578, 19.197805], [9.05504, 0.870618, 19.289798], [3.24663, 0.924336, 19.188972], [3.276237, 3.7679, 19.193999], [0.018773, 0.001207, 0.010574], [10.527249, -0.582976, 21.277035], [10.520151, 2.338549, 21.267928], [2.93247, 2.913242, 0.02152], [2.925372, 5.834768, 0.012413], [1.524553, 1.449329, 2.097671], [10.176384, 1.483891, 2.09545], [10.205991, 4.327455, 2.100476], [4.397581, 4.381173, 1.99965], [7.325553, 1.516214, 2.091643], [2.9243, 3.003246, 4.083229], [3.014501, 5.853057, 4.08409], [5.776946, 2.914324, 4.083752], [8.778636, -0.061499, 4.0832], [8.767047, 2.927117, 4.429254], [2.695462, 1.97962, 14.71824], [10.855504, 3.252784, 14.71735], [4.333188, 4.31359, 14.71738], [6.668658, 2.67314, 14.717902], [9.053063, 0.868845, 15.063404], [4.685056, 2.32728, 12.633801], [4.145741, 6.396571, 12.731822], [9.364015, -1.114792, 12.734627], [8.74641, 2.862464, 12.725794], [11.046468, 1.177823, 12.729601], [9.642631, -3.206745, 10.644724], [9.058894, 0.871101, 10.633778], [2.635133, 2.047729, 10.646564], [10.817488, 3.204062, 10.642885], [4.393726, 4.380691, 10.655671], [8.767564, 2.924512, 8.655648], [2.406153, 4.073968, 8.559848], [4.706211, 2.389328, 8.563655], [4.088606, 6.366584, 8.554822], [9.30688, -1.14478, 8.557627], [10.757159, 3.272172, 6.571209], [4.399557, 4.382946, 6.226045], [6.783963, 2.578652, 6.571547], [9.119432, 0.938202, 6.572069], [2.597117, 1.999008, 6.572098], [4.695679, -0.667775, 17.20622], [10.518215, 5.240995, 16.860195], [7.590305, -0.519351, 17.206249], [1.843034, -0.578853, 17.205697], [7.521799, 5.231375, 17.205359], [6.095427, 0.886142, 19.191777], [9.043388, -2.097063, 19.197805], [6.138719, 6.703259, 19.289798], [9.079271, 3.840657, 19.188972], [9.108878, 6.684221, 19.193999], [5.851414, 2.917528, 0.010574], [7.610928, 5.249665, 21.277035], [4.68751, -0.577771, 21.267928], [8.765111, 5.829563, 0.02152], [5.841692, 0.002127, 0.012413], [7.357194, 4.36565, 2.097671], [4.343743, -1.432429, 2.09545], [4.37335, 1.411135, 2.100476], [7.313901, -1.451468, 1.99965], [4.409232, 7.348855, 2.091643], [8.756941, 5.919566, 4.083229], [5.930821, 0.020416, 4.08409], [11.609587, 5.830644, 4.083752], [5.862316, 5.771142, 4.0832], [2.934406, 0.010796, 4.429254], [8.528103, 4.89594, 14.71824], [5.022863, 0.336463, 14.71735], [7.249509, -1.519051, 14.71738], [9.584978, -3.159501, 14.717902], [6.136743, 6.701486, 15.063404], [10.517697, 5.2436, 12.633801], [7.062061, 0.56393, 12.731822], [6.447695, 4.717849, 12.734627], [2.913769, -0.053857, 12.725794], [5.213827, -1.738497, 12.729601], [6.72631, 2.625896, 10.644724], [6.142574, 6.703742, 10.633778], [8.467774, 4.96405, 10.646564], [4.984847, 0.287742, 10.642885], [7.310047, -1.45195, 10.655671], [2.934923, 0.008191, 8.655648], [5.322473, -1.758673, 8.559848], [10.538852, 5.305648, 8.563655], [7.004926, 0.533943, 8.554822], [6.39056, 4.687861, 8.557627], [4.924518, 0.355851, 6.571209], [7.315878, -1.449695, 6.226045], [3.867642, 8.411293, 6.571547], [6.203112, 6.770843, 6.572069], [8.429758, 4.915328, 6.572098]]}, "relaxed_by_dft_angstrom": {"symbols": ["Au", "Au", "Au", "Au", "Au", "Au", "Au", "Au", "Au", "Au", "Au", "Au", "Au", "Au", "Au", "Au", "Au", "Au", "Au", "Au", "Au", "Au", "Au", "Au", "Au", "Au", "Au", "Au", "Au", "Au", "Au", "Au", "Au", "Au", "Au", "Au", "Au", "Au", "Au", "Au", "Au", "Au", "Au", "Au", "Au", "Au", "Au", "Au", "Au", "Au", "Au", "Au", "Au", "Au", "Au", "Au", "Au", "Au", "Au", "Au", "Au", "Au", "Au", "Au", "Au", "Au", "Au", "Au", "Au", "Au", "Au", "Au", "Au", "Au", "Au", "Au", "Au", "Au", "Au", "Au", "Au", "Au", "Au", "Au", "Au", "Au", "Au", "Au", "Au", "Au", "Au", "Au", "Au", "Au", "Au", "Au", "Au", "Au", "Au", "Au"], "cell": [[8.748961, -2.91632, 0.0], [2.91632, 8.748961, 0.0], [1.749792, -0.583264, 21.268301]], "positions": [[10.526207, 2.264002, 17.208182], [4.684093, 2.327112, 16.847706], [4.674184, 5.304876, 17.207951], [7.659124, 2.337966, 17.210229], [10.451172, -0.59909, 17.207412], [11.932421, 3.810074, 19.191038], [6.125629, 3.748337, 19.205041], [9.05925, 0.8701, 19.289341], [3.245659, 0.915497, 19.188831], [3.271506, 3.769402, 19.191925], [0.018774, 0.001207, 0.010574], [10.532606, -0.584734, 21.27878], [10.524332, 2.340078, 21.271041], [2.928289, 2.911713, 0.018408], [2.920015, 5.836526, 0.010669], [1.5202, 1.441717, 2.098411], [10.181115, 1.48239, 2.097524], [10.206961, 4.336295, 2.100617], [4.393371, 4.381691, 2.000107], [7.326992, 1.503454, 2.084407], [2.926414, 2.98779, 4.081267], [3.001449, 5.850881, 4.082037], [5.793497, 2.913825, 4.07922], [8.778437, -0.053084, 4.081498], [8.768527, 2.92468, 4.441743], [2.686326, 1.989192, 14.716188], [10.850295, 3.246172, 14.715649], [4.344153, 4.324686, 14.715418], [6.682198, 2.663608, 14.71337], [9.05571, 0.869907, 15.075893], [4.681378, 2.329391, 12.634258], [4.146825, 6.405272, 12.732562], [9.359488, -1.122446, 12.734768], [8.755216, 2.871808, 12.718558], [11.051153, 1.176186, 12.731675], [9.642631, -3.206745, 10.644724], [9.061322, 0.867369, 10.63689], [2.629792, 2.049537, 10.64482], [10.822828, 3.202255, 10.644629], [4.391299, 4.384423, 10.652558], [8.771243, 2.922401, 8.655191], [2.401467, 4.075605, 8.557774], [4.697404, 2.379983, 8.570891], [4.093133, 6.374237, 8.554681], [9.305796, -1.153481, 8.556887], [10.766295, 3.262599, 6.573261], [4.396911, 4.381885, 6.213555], [6.770423, 2.588183, 6.576078], [9.108468, 0.927105, 6.574031], [2.602325, 2.005619, 6.5738], [4.693566, -0.652319, 17.208182], [10.516734, 5.243432, 16.847706], [7.590505, -0.527765, 17.207951], [1.826484, -0.578354, 17.210229], [7.534852, 5.233551, 17.207412], [6.09978, 0.893754, 19.191038], [9.041949, -2.084303, 19.205041], [6.142929, 6.702741, 19.289341], [9.0783, 3.831817, 19.188831], [9.104147, 6.685722, 19.191925], [5.851414, 2.917528, 0.010574], [7.616285, 5.247906, 21.27878], [4.691691, -0.576242, 21.271041], [8.760929, 5.828033, 0.018408], [5.836336, 0.003885, 0.010669], [7.352841, 4.358038, 2.098411], [4.348474, -1.433931, 2.097524], [4.374321, 1.419974, 2.100617], [7.309692, -1.450949, 2.000107], [4.410671, 7.336095, 2.084407], [8.759055, 5.90411, 4.081267], [5.917769, 0.018241, 4.082037], [11.626137, 5.830146, 4.07922], [5.862116, 5.779556, 4.081498], [2.935887, 0.008359, 4.441743], [8.518966, 4.905513, 14.716188], [5.017655, 0.329852, 14.715649], [7.260473, -1.507954, 14.715418], [9.598518, -3.169032, 14.71337], [6.139389, 6.702547, 15.075893], [10.514018, 5.245711, 12.634258], [7.063145, 0.572632, 12.732562], [6.443167, 4.710195, 12.734768], [2.922576, -0.044512, 12.718558], [5.218513, -1.740134, 12.731675], [6.72631, 2.625896, 10.644724], [6.145001, 6.700009, 10.63689], [8.462433, 4.965857, 10.64482], [4.990188, 0.285934, 10.644629], [7.307619, -1.448218, 10.652558], [2.938603, 0.00608, 8.655191], [5.317788, -1.757035, 8.557774], [10.530045, 5.296304, 8.570891], [7.009453, 0.541597, 8.554681], [6.389475, 4.67916, 8.556887], [4.933654, 0.346279, 6.573261], [7.313232, -1.450756, 6.213555], [3.854103, 8.420824, 6.576078], [6.192147, 6.759746, 6.574031], [8.434966, 4.92194, 6.5738]]}}, {"cell": "Σ5(100) twist boundary with one Ag", "site": "in place of one Au, 0.0 Å from site 3, 12 neighbours at 2.86–3.09 Å and the next at 4.03", "energy_from_the_grain_eV": -0.009, "k_mesh": [4, 4, 2], "energy_eV": -1310787.6197374149, "stress_GPa": [[1.9061, -0.0247, -0.0653], [-0.0247, 1.808, -0.0075], [-0.0653, -0.0075, 0.2236]], "total_site_moment_bohr_magnetons": 0.0, "start_made_by": "relaxation in the learned potential PET-OMat", "start_angstrom": {"symbols": ["Au", "Au", "Au", "Au", "Au", "Au", "Au", "Au", "Au", "Au", "Au", "Au", "Au", "Au", "Au", "Au", "Au", "Au", "Au", "Au", "Au", "Au", "Au", "Au", "Au", "Au", "Au", "Au", "Au", "Au", "Au", "Au", "Au", "Au", "Au", "Au", "Au", "Au", "Au", "Au", "Au", "Au", "Au", "Au", "Au", "Au", "Au", "Au", "Au", "Au", "Au", "Au", "Au", "Au", "Au", "Au", "Au", "Au", "Au", "Au", "Au", "Au", "Au", "Au", "Au", "Au", "Au", "Au", "Au", "Ag", "Au", "Au", "Au", "Au", "Au", "Au", "Au", "Au", "Au", "Au", "Au", "Au", "Au", "Au", "Au", "Au", "Au", "Au", "Au", "Au", "Au", "Au", "Au", "Au", "Au", "Au", "Au", "Au", "Au", "Au"], "cell": [[8.748961, -2.91632, 0.0], [2.91632, 8.748961, 0.0], [1.749792, -0.583264, 21.268301]], "positions": [[10.54374, 2.256085, 17.206743], [4.685842, 2.328552, 16.853033], [4.689127, 5.299721, 17.219607], [7.673307, 2.342563, 17.207657], [10.454373, -0.60547, 17.210703], [11.942145, 3.804671, 19.19805], [6.137808, 3.743946, 19.213414], [9.066953, 0.870004, 19.291658], [3.253436, 0.911046, 19.195107], [3.280031, 3.763249, 19.194711], [0.031863, -0.00429, 0.018641], [10.542462, -0.583446, 21.282478], [10.525588, 2.340415, 21.275934], [2.933228, 2.903966, 0.02237], [2.926907, 5.833609, 0.020927], [1.52132, 1.430022, 2.09941], [10.181755, 1.488469, 2.102046], [10.211932, 4.337329, 2.102765], [4.389071, 4.371371, 2.007641], [7.327864, 1.495866, 2.09067], [2.920548, 2.975085, 4.08081], [2.992416, 5.836436, 4.08606], [5.78228, 2.896032, 4.083971], [8.780988, -0.057845, 4.089043], [8.759637, 2.929839, 4.4451], [2.685286, 2.002156, 14.716924], [10.843325, 3.261058, 14.720011], [4.336284, 4.337805, 14.722477], [6.674958, 2.671941, 14.719679], [9.056009, 0.875867, 15.077887], [4.679391, 2.3407, 12.638782], [4.14382, 6.419439, 12.740227], [9.356347, -1.110316, 12.740881], [8.749962, 2.883657, 12.721519], [11.048604, 1.19089, 12.735279], [9.641549, -3.190879, 10.64938], [9.06034, 0.881131, 10.642807], [2.628899, 2.064276, 10.647957], [10.821964, 3.218157, 10.647955], [4.388081, 4.398454, 10.656776], [8.769633, 2.934445, 8.660351], [2.400702, 4.093554, 8.559355], [4.695748, 2.392955, 8.573769], [4.091123, 6.390138, 8.556715], [9.30451, -1.136002, 8.562244], [10.762625, 3.284102, 6.577365], [4.389986, 4.387593, 6.215785], [6.767659, 2.604657, 6.58249], [9.106685, 0.942612, 6.575077], [2.599946, 2.01801, 6.581144], [4.702272, -0.652754, 17.215008], [10.518515, 5.245785, 16.853136], [7.596596, -0.523684, 17.210472], [1.833491, -0.584716, 17.218857], [7.544789, 5.235741, 17.219108], [6.11002, 0.894627, 19.191089], [9.048245, -2.086169, 19.205733], [6.15328, 6.699622, 19.304796], [9.092442, 3.826342, 19.187485], [9.114345, 6.685503, 19.199676], [5.851449, 2.906352, 0.017331], [7.622963, 5.237994, 21.285936], [4.699142, -0.587437, 21.283165], [8.769991, 5.823143, 0.020905], [5.847826, -0.004592, 0.015696], [7.341672, 4.350791, 2.103888], [4.355346, -1.454036, 2.099968], [4.369217, 1.39425, 2.107798], [7.329658, -1.460983, 2.005451], [4.41594, 7.315008, 2.090808], [8.764937, 5.89232, 4.083307], [5.918445, 0.001071, 4.084734], [11.631318, 5.817575, 4.082168], [5.859227, 5.770283, 4.088546], [2.924171, -0.001282, 4.433862], [8.51112, 4.914419, 14.719572], [5.010541, 0.337191, 14.721275], [7.25201, -1.501202, 14.720328], [9.597455, -3.15441, 14.725083], [6.138213, 6.708155, 15.084699], [10.512267, 5.257864, 12.639562], [7.060721, 0.583833, 12.739724], [6.437473, 4.72098, 12.739847], [2.918518, -0.033017, 12.723344], [5.214457, -1.729597, 12.734552], [6.722948, 2.639339, 10.648058], [6.14119, 6.712627, 10.641876], [8.460163, 4.978965, 10.648763], [4.987796, 0.298724, 10.649274], [7.304861, -1.433985, 10.658435], [2.938522, 0.018492, 8.659075], [5.313504, -1.740695, 8.560984], [10.527757, 5.313042, 8.577372], [7.007596, 0.556299, 8.560021], [6.385351, 4.695539, 8.561735], [4.931209, 0.36205, 6.57144], [7.306179, -1.438432, 6.224448], [3.851361, 8.44055, 6.582365], [6.186605, 6.774622, 6.573417], [8.429145, 4.936065, 6.582796]]}, "relaxed_by_dft_angstrom": {"symbols": ["Au", "Au", "Au", "Au", "Au", "Au", "Au", "Au", "Au", "Au", "Au", "Au", "Au", "Au", "Au", "Au", "Au", "Au", "Au", "Au", "Au", "Au", "Au", "Au", "Au", "Au", "Au", "Au", "Au", "Au", "Au", "Au", "Au", "Au", "Au", "Au", "Au", "Au", "Au", "Au", "Au", "Au", "Au", "Au", "Au", "Au", "Au", "Au", "Au", "Au", "Au", "Au", "Au", "Au", "Au", "Au", "Au", "Au", "Au", "Au", "Au", "Au", "Au", "Au", "Au", "Au", "Au", "Au", "Au", "Ag", "Au", "Au", "Au", "Au", "Au", "Au", "Au", "Au", "Au", "Au", "Au", "Au", "Au", "Au", "Au", "Au", "Au", "Au", "Au", "Au", "Au", "Au", "Au", "Au", "Au", "Au", "Au", "Au", "Au", "Au"], "cell": [[8.748961, -2.91632, 0.0], [2.91632, 8.748961, 0.0], [1.749792, -0.583264, 21.268301]], "positions": [[10.54374, 2.256085, 17.206743], [4.685842, 2.328552, 16.853033], [4.689127, 5.299721, 17.219607], [7.673307, 2.342563, 17.207657], [10.454373, -0.60547, 17.210703], [11.942145, 3.804671, 19.19805], [6.137808, 3.743946, 19.213414], [9.066953, 0.870004, 19.291658], [3.253436, 0.911046, 19.195107], [3.280031, 3.763249, 19.194711], [0.031863, -0.00429, 0.018641], [10.542462, -0.583446, 21.282478], [10.525588, 2.340415, 21.275934], [2.933228, 2.903966, 0.02237], [2.926907, 5.833609, 0.020927], [1.52132, 1.430022, 2.09941], [10.181755, 1.488469, 2.102046], [10.211932, 4.337329, 2.102765], [4.389071, 4.371371, 2.007641], [7.327864, 1.495866, 2.09067], [2.920548, 2.975085, 4.08081], [2.992416, 5.836436, 4.08606], [5.78228, 2.896032, 4.083971], [8.780988, -0.057845, 4.089043], [8.759637, 2.929839, 4.4451], [2.685286, 2.002156, 14.716924], [10.843325, 3.261058, 14.720011], [4.336284, 4.337805, 14.722477], [6.674958, 2.671941, 14.719679], [9.056009, 0.875867, 15.077887], [4.679391, 2.3407, 12.638782], [4.14382, 6.419439, 12.740227], [9.356347, -1.110316, 12.740881], [8.749962, 2.883657, 12.721519], [11.048604, 1.19089, 12.735279], [9.641549, -3.190879, 10.64938], [9.06034, 0.881131, 10.642807], [2.628899, 2.064276, 10.647957], [10.821964, 3.218157, 10.647955], [4.388081, 4.398454, 10.656776], [8.769633, 2.934445, 8.660351], [2.400702, 4.093554, 8.559355], [4.695748, 2.392955, 8.573769], [4.091123, 6.390138, 8.556715], [9.30451, -1.136002, 8.562244], [10.762625, 3.284102, 6.577365], [4.389986, 4.387593, 6.215785], [6.767659, 2.604657, 6.58249], [9.106685, 0.942612, 6.575077], [2.599946, 2.01801, 6.581144], [4.702272, -0.652754, 17.215008], [10.518515, 5.245785, 16.853136], [7.596596, -0.523684, 17.210472], [1.833491, -0.584716, 17.218857], [7.544789, 5.235741, 17.219108], [6.11002, 0.894627, 19.191089], [9.048245, -2.086169, 19.205733], [6.15328, 6.699622, 19.304796], [9.092442, 3.826342, 19.187485], [9.114345, 6.685503, 19.199676], [5.851449, 2.906352, 0.017331], [7.622963, 5.237994, 21.285936], [4.699142, -0.587437, 21.283165], [8.769991, 5.823143, 0.020905], [5.847826, -0.004592, 0.015696], [7.341672, 4.350791, 2.103888], [4.355346, -1.454036, 2.099968], [4.369217, 1.39425, 2.107798], [7.329658, -1.460983, 2.005451], [4.41594, 7.315008, 2.090808], [8.764937, 5.89232, 4.083307], [5.918445, 0.001071, 4.084734], [11.631318, 5.817575, 4.082168], [5.859227, 5.770283, 4.088546], [2.924171, -0.001282, 4.433862], [8.51112, 4.914419, 14.719572], [5.010541, 0.337191, 14.721275], [7.25201, -1.501202, 14.720328], [9.597455, -3.15441, 14.725083], [6.138213, 6.708155, 15.084699], [10.512267, 5.257864, 12.639562], [7.060721, 0.583833, 12.739724], [6.437473, 4.72098, 12.739847], [2.918518, -0.033017, 12.723344], [5.214457, -1.729597, 12.734552], [6.722948, 2.639339, 10.648058], [6.14119, 6.712627, 10.641876], [8.460163, 4.978965, 10.648763], [4.987796, 0.298724, 10.649274], [7.304861, -1.433985, 10.658435], [2.938522, 0.018492, 8.659075], [5.313504, -1.740695, 8.560984], [10.527757, 5.313042, 8.577372], [7.007596, 0.556299, 8.560021], [6.385351, 4.695539, 8.561735], [4.931209, 0.36205, 6.57144], [7.306179, -1.438432, 6.224448], [3.851361, 8.44055, 6.582365], [6.186605, 6.774622, 6.573417], [8.429145, 4.936065, 6.582796]]}}, {"cell": "Σ5(100) twist boundary with one Ag", "site": "in place of one Au, 0.0 Å from site 2, 12 neighbours at 2.96–3.07 Å and the next at 4.06", "energy_from_the_grain_eV": 0.014, "k_mesh": [4, 4, 2], "energy_eV": -1310787.5972103507, "stress_GPa": [[1.8538, -0.0374, -0.0715], [-0.0374, 1.7532, 0.0277], [-0.0715, 0.0277, 0.1857]], "total_site_moment_bohr_magnetons": 0.0, "start_made_by": "relaxation in the learned potential PET-OMat", "start_angstrom": {"symbols": ["Au", "Au", "Au", "Au", "Au", "Au", "Au", "Au", "Au", "Au", "Au", "Au", "Au", "Au", "Au", "Au", "Au", "Au", "Au", "Au", "Au", "Au", "Au", "Au", "Ag", "Au", "Au", "Au", "Au", "Au", "Au", "Au", "Au", "Au", "Au", "Au", "Au", "Au", "Au", "Au", "Au", "Au", "Au", "Au", "Au", "Au", "Au", "Au", "Au", "Au", "Au", "Au", "Au", "Au", "Au", "Au", "Au", "Au", "Au", "Au", "Au", "Au", "Au", "Au", "Au", "Au", "Au", "Au", "Au", "Au", "Au", "Au", "Au", "Au", "Au", "Au", "Au", "Au", "Au", "Au", "Au", "Au", "Au", "Au", "Au", "Au", "Au", "Au", "Au", "Au", "Au", "Au", "Au", "Au", "Au", "Au", "Au", "Au", "Au", "Au"], "cell": [[8.748961, -2.91632, 0.0], [2.91632, 8.748961, 0.0], [1.749792, -0.583264, 21.268301]], "positions": [[10.535649, 2.264913, 17.213892], [4.684706, 2.328776, 16.852056], [4.681758, 5.30413, 17.215219], [7.666827, 2.337151, 17.212699], [10.460643, -0.596573, 17.215396], [11.939753, 3.809369, 19.199332], [6.132055, 3.74701, 19.20819], [9.066672, 0.872726, 19.296582], [3.255107, 0.91429, 19.190007], [3.277895, 3.770545, 19.201938], [0.025769, 0.001549, 0.014335], [10.537364, -0.586015, 21.282981], [10.528581, 2.341957, 21.282788], [2.931728, 2.91094, 0.02219], [2.928325, 5.837325, 0.014677], [1.515823, 1.435495, 2.104433], [10.179817, 1.483072, 2.103087], [10.212306, 4.337756, 2.105204], [4.395068, 4.383967, 2.00418], [7.325283, 1.508591, 2.090804], [2.895263, 2.997937, 4.094251], [3.025102, 5.847616, 4.088447], [5.769115, 2.924527, 4.085707], [8.769767, -0.073193, 4.087415], [8.76763, 2.926834, 4.404041], [2.679784, 1.996203, 14.717874], [10.84335, 3.252747, 14.720555], [4.336362, 4.330937, 14.722072], [6.678174, 2.669815, 14.720278], [9.055283, 0.874064, 15.080871], [4.67948, 2.33847, 12.639595], [4.144107, 6.411197, 12.740392], [9.352335, -1.115268, 12.741733], [8.750414, 2.878771, 12.719327], [11.046464, 1.18444, 12.734662], [9.640688, -3.20496, 10.652079], [9.058132, 0.875502, 10.638295], [2.624178, 2.056427, 10.653341], [10.820067, 3.207852, 10.64354], [4.389099, 4.391553, 10.658263], [8.770632, 2.926205, 8.646714], [2.397961, 4.081932, 8.559349], [4.692043, 2.386874, 8.580762], [4.096481, 6.377661, 8.563651], [9.303503, -1.152521, 8.567974], [10.762099, 3.262313, 6.568618], [4.394812, 4.38603, 6.22592], [6.770759, 2.595375, 6.572383], [9.102656, 0.93294, 6.569483], [2.599069, 2.008732, 6.585996], [4.70541, -0.655809, 17.20803], [10.517258, 5.243965, 16.85361], [7.60345, -0.529386, 17.213828], [1.833946, -0.578754, 17.212273], [7.540523, 5.231068, 17.213214], [6.106932, 0.892733, 19.191727], [9.050843, -2.085993, 19.207962], [6.151031, 6.704842, 19.292383], [9.085192, 3.830003, 19.196084], [9.112196, 6.685057, 19.194602], [5.853034, 2.919232, 0.014433], [7.623152, 5.250578, 21.282102], [4.697271, -0.574737, 21.275033], [8.766122, 5.832123, 0.022087], [5.8401, 0.007537, 0.012918], [7.357744, 4.363212, 2.104269], [4.356775, -1.421684, 2.103683], [4.366673, 1.429774, 2.107217], [7.311013, -1.44835, 2.004052], [4.422316, 7.332007, 2.090728], [8.766328, 5.930665, 4.087633], [5.922937, 0.051385, 4.094789], [11.620039, 5.804877, 4.090774], [5.891716, 5.775435, 4.093606], [2.934153, 0.012503, 4.449148], [8.514047, 4.911272, 14.717719], [5.008996, 0.338526, 14.718049], [7.249809, -1.501492, 14.721929], [9.592122, -3.161338, 14.721006], [6.137666, 6.706, 15.080749], [10.510596, 5.250157, 12.638319], [7.060375, 0.581022, 12.738199], [6.439826, 4.715416, 12.738812], [2.917417, -0.038456, 12.723302], [5.21625, -1.733733, 12.734819], [6.725275, 2.632834, 10.643418], [6.147552, 6.704356, 10.644112], [8.462455, 4.969155, 10.644076], [4.989011, 0.29588, 10.652045], [7.306287, -1.442363, 10.659394], [2.938123, 0.010527, 8.665889], [5.319528, -1.748409, 8.567476], [10.528359, 5.298051, 8.572075], [7.009701, 0.548555, 8.557014], [6.391588, 4.683421, 8.558711], [4.93063, 0.351446, 6.584622], [7.311063, -1.447342, 6.225906], [3.853664, 8.424054, 6.587183], [6.191695, 6.76564, 6.584473], [8.436187, 4.922336, 6.569304]]}, "relaxed_by_dft_angstrom": {"symbols": ["Au", "Au", "Au", "Au", "Au", "Au", "Au", "Au", "Au", "Au", "Au", "Au", "Au", "Au", "Au", "Au", "Au", "Au", "Au", "Au", "Au", "Au", "Au", "Au", "Ag", "Au", "Au", "Au", "Au", "Au", "Au", "Au", "Au", "Au", "Au", "Au", "Au", "Au", "Au", "Au", "Au", "Au", "Au", "Au", "Au", "Au", "Au", "Au", "Au", "Au", "Au", "Au", "Au", "Au", "Au", "Au", "Au", "Au", "Au", "Au", "Au", "Au", "Au", "Au", "Au", "Au", "Au", "Au", "Au", "Au", "Au", "Au", "Au", "Au", "Au", "Au", "Au", "Au", "Au", "Au", "Au", "Au", "Au", "Au", "Au", "Au", "Au", "Au", "Au", "Au", "Au", "Au", "Au", "Au", "Au", "Au", "Au", "Au", "Au", "Au"], "cell": [[8.748961, -2.91632, 0.0], [2.91632, 8.748961, 0.0], [1.749792, -0.583264, 21.268301]], "positions": [[10.535649, 2.264913, 17.213892], [4.684706, 2.328776, 16.852056], [4.681758, 5.30413, 17.215219], [7.666827, 2.337151, 17.212699], [10.460643, -0.596573, 17.215396], [11.939753, 3.809369, 19.199332], [6.132055, 3.74701, 19.20819], [9.066672, 0.872726, 19.296582], [3.255107, 0.91429, 19.190007], [3.277895, 3.770545, 19.201938], [0.025769, 0.001549, 0.014335], [10.537364, -0.586015, 21.282981], [10.528581, 2.341957, 21.282788], [2.931728, 2.91094, 0.02219], [2.928325, 5.837325, 0.014677], [1.515823, 1.435495, 2.104433], [10.179817, 1.483072, 2.103087], [10.212306, 4.337756, 2.105204], [4.395068, 4.383967, 2.00418], [7.325283, 1.508591, 2.090804], [2.895263, 2.997937, 4.094251], [3.025102, 5.847616, 4.088447], [5.769115, 2.924527, 4.085707], [8.769767, -0.073193, 4.087415], [8.76763, 2.926834, 4.404041], [2.679784, 1.996203, 14.717874], [10.84335, 3.252747, 14.720555], [4.336362, 4.330937, 14.722072], [6.678174, 2.669815, 14.720278], [9.055283, 0.874064, 15.080871], [4.67948, 2.33847, 12.639595], [4.144107, 6.411197, 12.740392], [9.352335, -1.115268, 12.741733], [8.750414, 2.878771, 12.719327], [11.046464, 1.18444, 12.734662], [9.640688, -3.20496, 10.652079], [9.058132, 0.875502, 10.638295], [2.624178, 2.056427, 10.653341], [10.820067, 3.207852, 10.64354], [4.389099, 4.391553, 10.658263], [8.770632, 2.926205, 8.646714], [2.397961, 4.081932, 8.559349], [4.692043, 2.386874, 8.580762], [4.096481, 6.377661, 8.563651], [9.303503, -1.152521, 8.567974], [10.762099, 3.262313, 6.568618], [4.394812, 4.38603, 6.22592], [6.770759, 2.595375, 6.572383], [9.102656, 0.93294, 6.569483], [2.599069, 2.008732, 6.585996], [4.70541, -0.655809, 17.20803], [10.517258, 5.243965, 16.85361], [7.60345, -0.529386, 17.213828], [1.833946, -0.578754, 17.212273], [7.540523, 5.231068, 17.213214], [6.106932, 0.892733, 19.191727], [9.050843, -2.085993, 19.207962], [6.151031, 6.704842, 19.292383], [9.085192, 3.830003, 19.196084], [9.112196, 6.685057, 19.194602], [5.853034, 2.919232, 0.014433], [7.623152, 5.250578, 21.282102], [4.697271, -0.574737, 21.275033], [8.766122, 5.832123, 0.022087], [5.8401, 0.007537, 0.012918], [7.357744, 4.363212, 2.104269], [4.356775, -1.421684, 2.103683], [4.366673, 1.429774, 2.107217], [7.311013, -1.44835, 2.004052], [4.422316, 7.332007, 2.090728], [8.766328, 5.930665, 4.087633], [5.922937, 0.051385, 4.094789], [11.620039, 5.804877, 4.090774], [5.891716, 5.775435, 4.093606], [2.934153, 0.012503, 4.449148], [8.514047, 4.911272, 14.717719], [5.008996, 0.338526, 14.718049], [7.249809, -1.501492, 14.721929], [9.592122, -3.161338, 14.721006], [6.137666, 6.706, 15.080749], [10.510596, 5.250157, 12.638319], [7.060375, 0.581022, 12.738199], [6.439826, 4.715416, 12.738812], [2.917417, -0.038456, 12.723302], [5.21625, -1.733733, 12.734819], [6.725275, 2.632834, 10.643418], [6.147552, 6.704356, 10.644112], [8.462455, 4.969155, 10.644076], [4.989011, 0.29588, 10.652045], [7.306287, -1.442363, 10.659394], [2.938123, 0.010527, 8.665889], [5.319528, -1.748409, 8.567476], [10.528359, 5.298051, 8.572075], [7.009701, 0.548555, 8.557014], [6.391588, 4.683421, 8.558711], [4.93063, 0.351446, 6.584622], [7.311063, -1.447342, 6.225906], [3.853664, 8.424054, 6.587183], [6.191695, 6.76564, 6.584473], [8.436187, 4.922336, 6.569304]]}}, {"cell": "Σ5(100) twist boundary with one Ag", "site": "in place of one Au, 0.0 Å from site 5, 12 neighbours at 2.87–2.96 Å and the next at 4.07", "energy_from_the_grain_eV": 0.017, "k_mesh": [4, 4, 2], "energy_eV": -1310787.5938284548, "stress_GPa": [[1.9083, -0.0376, -0.0781], [-0.0376, 1.8005, 0.0197], [-0.0781, 0.0197, 0.2015]], "total_site_moment_bohr_magnetons": 0.0, "start_made_by": "relaxation in the learned potential PET-OMat", "start_angstrom": {"symbols": ["Au", "Au", "Au", "Au", "Au", "Au", "Au", "Au", "Au", "Au", "Au", "Au", "Au", "Au", "Au", "Au", "Au", "Au", "Au", "Au", "Au", "Au", "Au", "Au", "Au", "Au", "Au", "Au", "Au", "Au", "Au", "Au", "Au", "Au", "Au", "Au", "Au", "Au", "Au", "Au", "Au", "Au", "Au", "Au", "Au", "Au", "Au", "Au", "Au", "Au", "Au", "Au", "Au", "Au", "Au", "Au", "Au", "Au", "Au", "Au", "Au", "Au", "Au", "Au", "Au", "Au", "Au", "Au", "Au", "Au", "Au", "Au", "Au", "Au", "Au", "Au", "Au", "Au", "Au", "Au", "Ag", "Au", "Au", "Au", "Au", "Au", "Au", "Au", "Au", "Au", "Au", "Au", "Au", "Au", "Au", "Au", "Au", "Au", "Au", "Au"], "cell": [[8.748961, -2.91632, 0.0], [2.91632, 8.748961, 0.0], [1.749792, -0.583264, 21.268301]], "positions": [[10.527973, 2.260881, 17.217822], [4.684797, 2.327001, 16.84629], [4.679792, 5.296831, 17.212885], [7.661318, 2.340095, 17.211212], [10.462988, -0.604756, 17.212275], [11.937217, 3.806497, 19.193951], [6.132052, 3.746143, 19.210975], [9.065854, 0.870208, 19.296883], [3.255478, 0.912025, 19.192459], [3.278791, 3.76599, 19.196646], [0.022541, -0.000957, 0.016788], [10.53764, -0.586148, 21.283249], [10.527911, 2.340362, 21.276377], [2.931822, 2.910629, 0.023434], [2.923195, 5.835257, 0.015805], [1.519217, 1.440868, 2.104303], [10.180454, 1.483128, 2.101379], [10.206542, 4.337469, 2.106773], [4.393175, 4.382096, 2.005807], [7.327652, 1.504909, 2.089264], [2.920867, 2.9891, 4.084596], [2.997118, 5.85176, 4.088475], [5.787945, 2.912302, 4.083978], [8.774325, -0.0514, 4.087123], [8.767395, 2.930482, 4.447372], [2.676444, 2.023686, 14.707489], [10.860639, 3.25225, 14.723762], [4.360635, 4.336743, 14.710177], [6.679748, 2.645473, 14.711703], [9.053885, 0.87392, 15.081793], [4.679418, 2.336699, 12.630359], [4.145114, 6.425849, 12.737931], [9.343847, -1.112636, 12.740431], [8.760858, 2.875903, 12.722777], [11.056947, 1.199252, 12.728673], [9.636947, -3.19434, 10.65393], [9.06095, 0.874282, 10.640365], [2.626449, 2.064378, 10.644763], [10.824491, 3.214954, 10.653472], [4.397642, 4.395775, 10.654472], [8.772918, 2.927244, 8.661814], [2.407673, 4.081502, 8.554646], [4.700646, 2.385838, 8.572861], [4.096157, 6.384672, 8.562378], [9.305561, -1.144445, 8.562821], [10.767622, 3.272338, 6.582185], [4.392112, 4.387105, 6.216265], [6.7738, 2.603667, 6.578189], [9.110178, 0.935083, 6.576101], [2.602009, 2.007914, 6.576798], [4.710339, -0.651245, 17.208903], [10.517768, 5.243068, 16.840703], [7.609107, -0.530966, 17.222937], [1.835632, -0.588712, 17.219883], [7.540983, 5.239655, 17.22295], [6.107657, 0.893482, 19.195226], [9.052853, -2.089741, 19.210211], [6.149583, 6.702414, 19.298182], [9.084184, 3.830393, 19.193267], [9.113629, 6.685354, 19.198679], [5.854639, 2.917409, 0.01588], [7.621319, 5.246671, 21.284923], [4.695396, -0.576617, 21.276673], [8.765504, 5.826637, 0.023456], [5.841329, 0.002727, 0.015582], [7.352212, 4.358484, 2.105701], [4.34741, -1.433676, 2.101401], [4.373361, 1.421119, 2.103408], [7.310997, -1.451657, 2.005141], [4.409823, 7.335762, 2.091297], [8.755755, 5.906551, 4.087579], [5.914606, 0.017663, 4.081659], [11.623245, 5.831242, 4.087881], [5.858779, 5.779912, 4.087805], [2.931743, 0.010187, 4.445842], [8.511236, 4.894257, 14.724094], [4.982256, 0.332734, 14.709917], [7.233376, -1.500103, 14.726989], [9.595996, -3.143116, 14.725462], [6.138132, 6.704115, 15.082463], [10.509236, 5.253126, 12.656364], [7.051633, 0.565518, 12.736869], [6.453053, 4.707693, 12.734982], [2.902622, -0.027642, 12.717647], [5.212029, -1.742825, 12.734806], [6.728603, 2.625021, 10.646252], [6.145055, 6.707136, 10.640456], [8.466417, 4.970414, 10.653599], [4.984032, 0.290483, 10.647328], [7.304219, -1.44401, 10.662894], [2.943918, 0.014545, 8.655896], [5.318735, -1.748368, 8.563719], [10.530956, 5.301159, 8.591637], [7.010627, 0.551251, 8.552136], [6.387054, 4.687296, 8.555081], [4.938258, 0.35668, 6.572524], [7.311896, -1.444193, 6.221676], [3.850325, 8.428803, 6.587137], [6.1937, 6.769522, 6.576091], [8.442344, 4.932285, 6.584899]]}, "relaxed_by_dft_angstrom": {"symbols": ["Au", "Au", "Au", "Au", "Au", "Au", "Au", "Au", "Au", "Au", "Au", "Au", "Au", "Au", "Au", "Au", "Au", "Au", "Au", "Au", "Au", "Au", "Au", "Au", "Au", "Au", "Au", "Au", "Au", "Au", "Au", "Au", "Au", "Au", "Au", "Au", "Au", "Au", "Au", "Au", "Au", "Au", "Au", "Au", "Au", "Au", "Au", "Au", "Au", "Au", "Au", "Au", "Au", "Au", "Au", "Au", "Au", "Au", "Au", "Au", "Au", "Au", "Au", "Au", "Au", "Au", "Au", "Au", "Au", "Au", "Au", "Au", "Au", "Au", "Au", "Au", "Au", "Au", "Au", "Au", "Ag", "Au", "Au", "Au", "Au", "Au", "Au", "Au", "Au", "Au", "Au", "Au", "Au", "Au", "Au", "Au", "Au", "Au", "Au", "Au"], "cell": [[8.748961, -2.91632, 0.0], [2.91632, 8.748961, 0.0], [1.749792, -0.583264, 21.268301]], "positions": [[10.527973, 2.260881, 17.217822], [4.684797, 2.327001, 16.84629], [4.679792, 5.296831, 17.212885], [7.661318, 2.340095, 17.211212], [10.462988, -0.604756, 17.212275], [11.937217, 3.806497, 19.193951], [6.132052, 3.746143, 19.210975], [9.065854, 0.870208, 19.296883], [3.255478, 0.912025, 19.192459], [3.278791, 3.76599, 19.196646], [0.022541, -0.000957, 0.016788], [10.53764, -0.586148, 21.283249], [10.527911, 2.340362, 21.276377], [2.931822, 2.910629, 0.023434], [2.923195, 5.835257, 0.015805], [1.519217, 1.440868, 2.104303], [10.180454, 1.483128, 2.101379], [10.206542, 4.337469, 2.106773], [4.393175, 4.382096, 2.005807], [7.327652, 1.504909, 2.089264], [2.920867, 2.9891, 4.084596], [2.997118, 5.85176, 4.088475], [5.787945, 2.912302, 4.083978], [8.774325, -0.0514, 4.087123], [8.767395, 2.930482, 4.447372], [2.676444, 2.023686, 14.707489], [10.860639, 3.25225, 14.723762], [4.360635, 4.336743, 14.710177], [6.679748, 2.645473, 14.711703], [9.053885, 0.87392, 15.081793], [4.679418, 2.336699, 12.630359], [4.145114, 6.425849, 12.737931], [9.343847, -1.112636, 12.740431], [8.760858, 2.875903, 12.722777], [11.056947, 1.199252, 12.728673], [9.636947, -3.19434, 10.65393], [9.06095, 0.874282, 10.640365], [2.626449, 2.064378, 10.644763], [10.824491, 3.214954, 10.653472], [4.397642, 4.395775, 10.654472], [8.772918, 2.927244, 8.661814], [2.407673, 4.081502, 8.554646], [4.700646, 2.385838, 8.572861], [4.096157, 6.384672, 8.562378], [9.305561, -1.144445, 8.562821], [10.767622, 3.272338, 6.582185], [4.392112, 4.387105, 6.216265], [6.7738, 2.603667, 6.578189], [9.110178, 0.935083, 6.576101], [2.602009, 2.007914, 6.576798], [4.710339, -0.651245, 17.208903], [10.517768, 5.243068, 16.840703], [7.609107, -0.530966, 17.222937], [1.835632, -0.588712, 17.219883], [7.540983, 5.239655, 17.22295], [6.107657, 0.893482, 19.195226], [9.052853, -2.089741, 19.210211], [6.149583, 6.702414, 19.298182], [9.084184, 3.830393, 19.193267], [9.113629, 6.685354, 19.198679], [5.854639, 2.917409, 0.01588], [7.621319, 5.246671, 21.284923], [4.695396, -0.576617, 21.276673], [8.765504, 5.826637, 0.023456], [5.841329, 0.002727, 0.015582], [7.352212, 4.358484, 2.105701], [4.34741, -1.433676, 2.101401], [4.373361, 1.421119, 2.103408], [7.310997, -1.451657, 2.005141], [4.409823, 7.335762, 2.091297], [8.755755, 5.906551, 4.087579], [5.914606, 0.017663, 4.081659], [11.623245, 5.831242, 4.087881], [5.858779, 5.779912, 4.087805], [2.931743, 0.010187, 4.445842], [8.511236, 4.894257, 14.724094], [4.982256, 0.332734, 14.709917], [7.233376, -1.500103, 14.726989], [9.595996, -3.143116, 14.725462], [6.138132, 6.704115, 15.082463], [10.509236, 5.253126, 12.656364], [7.051633, 0.565518, 12.736869], [6.453053, 4.707693, 12.734982], [2.902622, -0.027642, 12.717647], [5.212029, -1.742825, 12.734806], [6.728603, 2.625021, 10.646252], [6.145055, 6.707136, 10.640456], [8.466417, 4.970414, 10.653599], [4.984032, 0.290483, 10.647328], [7.304219, -1.44401, 10.662894], [2.943918, 0.014545, 8.655896], [5.318735, -1.748368, 8.563719], [10.530956, 5.301159, 8.591637], [7.010627, 0.551251, 8.552136], [6.387054, 4.687296, 8.555081], [4.938258, 0.35668, 6.572524], [7.311896, -1.444193, 6.221676], [3.850325, 8.428803, 6.587137], [6.1937, 6.769522, 6.576091], [8.442344, 4.932285, 6.584899]]}}], "run_times": ["r²SCAN equation of state in the DFT code (1 atoms): 14 s on 16 vCPUs (Intel Xeon).", "vibrations with the learned potential PET-OMat (108 atoms): 68 s on 16 vCPUs (Intel Xeon).", "search for sites, and vibrations, with the learned potential PET-OMat, 4 runs (96 to 108 atoms): 71 to 223 s each on 16 vCPUs (AMD EPYC, Intel Xeon).", "r²SCAN relaxation, 7 runs (96 to 108 atoms): 124 to 337 s each on 16 vCPUs (AMD EPYC, Intel Xeon).", "search for the boundary's structure with the learned potential PET-OMat, 3 runs (96 to 100 atoms): 54 to 71 s each on 16 vCPUs (AMD EPYC, Intel Xeon).", "r²SCAN relaxation, 6 runs (96 to 100 atoms): 111 to 173 s each on 60 vCPUs (AMD EPYC)."]}